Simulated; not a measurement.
{"series": "the vacancy at site 62 in a stack of SiO₂ on relaxed Si₀.₅Ge₀.₅(001), and in stacks of the same bonding, by the channel's share of Ge", "what_changes": "the channel's share of Ge", "about": "These values are gathered from the members' own records, and the series may have further members that aren't given here. A pair of members is compared in the methods that have both. The methods disagree on it if two put it in opposite orders, each by more than any stated margin, and it's otherwise too close to tell if one is within that margin. Signs are counted likewise. A percentage is null where the mean size is within the margin. Agreement between methods doesn't show that they're right.", "quantities": [{"quantity": "the level +1/0, in eV over the valence edge that each member names", "methods_and_checks": [{"for": ["25%: a vacancy of Si, 7.9 Å into the Si₀.₇₅Ge₀.₂₅ from interface 1, relaxed Si₀.₇₅Ge₀.₂₅(001) under SiO₂ (at Si62, which was bonded to three Si and one Ge), from the valence edge of Si₀.₇₅Ge₀.₂₅"], "about": "Plane-wave PAW DFT, with waves that fade out about a cutoff of 510 eV and end at 561, the one k-point (¼, ¼, ¼) and 0.01 eV of Gaussian smearing. The meta-GGA r²SCAN and the screened hybrid HSE06 each relaxed all the atoms, at a fixed lattice. Each cell is a periodic stack of 200 to 350 atoms or so, and a charge's images are corrected for in a model of layered dielectrics. Each charge has the lowest form that a search found near that site with the charge kept at the defect. Where a level lies outside the stack's gap, one of its charges is only metastable, and may lie several eV over a form that gives its carrier to the bands. A layer's band edges are calculated apart, in the same functional on a k-mesh, and lined up by the potential at its inner atoms. They are the bulk material's, and lack a thin layer's confinement, though a monolayer's are those of the lone sheet. A crystal's have r²SCAN's shift from spin–orbit coupling, which nothing else has, and a glass's lie in the tails of its bands. Against 10 measured levels of dangling bonds at Si and SiC under SiO₂, HSE06 was 0.58 eV off on average (28% of the gap). That failed our check, as it did no better between like cases than predicting no change. On Si its +1/0 levels were on average 0.31 eV too low (28%), and its 0/−1 levels 0.13 eV too high (12%). On SiC those of a C adatom over a second-layer C, which may not be the measured centre, were 2.01 eV too high (62%). Against 46 measured levels of main-group defects in bulk crystals, placed in the middle of such stacks' channels, HSE06 gave a value for 43, and was 0.13 eV off on average (7% of the gap). That missed our marks, but beat predicting no change between like cases. Against 24 measured levels of transition metals placed likewise, HSE06 was 0.18 eV off on average (13% of the gap). That passed our check. Against 9 measured levels in insulators, which are less surely assigned, HSE06 gave a value for 7, and was 0.54 eV off on average (8% of the insulator's calculated gap), mostly too low. That missed our marks, but beat predicting no change between like cases. Against 36 measured valence offsets at insulators, HSE06 was 0.73 eV off on average (36% of their size), mostly too low. That missed our marks, but beat predicting no change between like cases. HSE06's isotropic hyperfine couplings were a median of 22% from 9 measured ones. That missed our marks, but beat predicting no change between like cases. On SiO₂ on relaxed Si₀.₇₅Ge₀.₂₅(001): The alloy's order has two planes of pure Si and two of half Ge in turn, which a trend with depth will follow."}, {"for": ["50%: a vacancy of Si, 8.0 Å into the Si₀.₅Ge₀.₅ from interface 1, relaxed Si₀.₅Ge₀.₅(001) under SiO₂ (at Si62, which was bonded to two Ge and two Si), from the valence edge of Si₀.₅Ge₀.₅"], "about": "Plane-wave PAW DFT, with waves that fade out about a cutoff of 510 eV and end at 561, the one k-point (¼, ¼, ¼) and 0.01 eV of Gaussian smearing. The meta-GGA r²SCAN and the screened hybrid HSE06 each relaxed all the atoms, at a fixed lattice. Each cell is a periodic stack of 200 to 350 atoms or so, and a charge's images are corrected for in a model of layered dielectrics. Each charge has the lowest form that a search found near that site with the charge kept at the defect. Where a level lies outside the stack's gap, one of its charges is only metastable, and may lie several eV over a form that gives its carrier to the bands. A layer's band edges are calculated apart, in the same functional on a k-mesh, and lined up by the potential at its inner atoms. They are the bulk material's, and lack a thin layer's confinement, though a monolayer's are those of the lone sheet. A crystal's have r²SCAN's shift from spin–orbit coupling, which nothing else has, and a glass's lie in the tails of its bands. Against 10 measured levels of dangling bonds at Si and SiC under SiO₂, HSE06 was 0.58 eV off on average (28% of the gap). That failed our check, as it did no better between like cases than predicting no change. On Si its +1/0 levels were on average 0.31 eV too low (28%), and its 0/−1 levels 0.13 eV too high (12%). On SiC those of a C adatom over a second-layer C, which may not be the measured centre, were 2.01 eV too high (62%). Against 46 measured levels of main-group defects in bulk crystals, placed in the middle of such stacks' channels, HSE06 gave a value for 43, and was 0.13 eV off on average (7% of the gap). That missed our marks, but beat predicting no change between like cases. Against 24 measured levels of transition metals placed likewise, HSE06 was 0.18 eV off on average (13% of the gap). That passed our check. Against 9 measured levels in insulators, which are less surely assigned, HSE06 gave a value for 7, and was 0.54 eV off on average (8% of the insulator's calculated gap), mostly too low. That missed our marks, but beat predicting no change between like cases. Against 36 measured valence offsets at insulators, HSE06 was 0.73 eV off on average (36% of their size), mostly too low. That missed our marks, but beat predicting no change between like cases. HSE06's isotropic hyperfine couplings were a median of 22% from 9 measured ones. That missed our marks, but beat predicting no change between like cases."}, {"for": ["75%: a vacancy of Si, 8.0 Å into the Si₀.₂₅Ge₀.₇₅ from interface 1, relaxed Si₀.₂₅Ge₀.₇₅(001) under SiO₂ (at Si62, which was bonded to three Ge and one Si), from the valence edge of Si₀.₂₅Ge₀.₇₅"], "about": "Plane-wave PAW DFT, with waves that fade out about a cutoff of 510 eV and end at 561, the one k-point (¼, ¼, ¼) and 0.01 eV of Gaussian smearing. The meta-GGA r²SCAN and the screened hybrid HSE06 each relaxed all the atoms, at a fixed lattice. Each cell is a periodic stack of 200 to 350 atoms or so, and a charge's images are corrected for in a model of layered dielectrics. Each charge has the lowest form that a search found near that site with the charge kept at the defect. Where a level lies outside the stack's gap, one of its charges is only metastable, and may lie several eV over a form that gives its carrier to the bands. A layer's band edges are calculated apart, in the same functional on a k-mesh, and lined up by the potential at its inner atoms. They are the bulk material's, and lack a thin layer's confinement, though a monolayer's are those of the lone sheet. A crystal's have r²SCAN's shift from spin–orbit coupling, which nothing else has, and a glass's lie in the tails of its bands. Against 10 measured levels of dangling bonds at Si and SiC under SiO₂, HSE06 was 0.58 eV off on average (28% of the gap). That failed our check, as it did no better between like cases than predicting no change. On Si its +1/0 levels were on average 0.31 eV too low (28%), and its 0/−1 levels 0.13 eV too high (12%). On SiC those of a C adatom over a second-layer C, which may not be the measured centre, were 2.01 eV too high (62%). Against 46 measured levels of main-group defects in bulk crystals, placed in the middle of such stacks' channels, HSE06 gave a value for 43, and was 0.13 eV off on average (7% of the gap). That missed our marks, but beat predicting no change between like cases. Against 24 measured levels of transition metals placed likewise, HSE06 was 0.18 eV off on average (13% of the gap). That passed our check. Against 9 measured levels in insulators, which are less surely assigned, HSE06 gave a value for 7, and was 0.54 eV off on average (8% of the insulator's calculated gap), mostly too low. That missed our marks, but beat predicting no change between like cases. Against 36 measured valence offsets at insulators, HSE06 was 0.73 eV off on average (36% of their size), mostly too low. That missed our marks, but beat predicting no change between like cases. HSE06's isotropic hyperfine couplings were a median of 22% from 9 measured ones. That missed our marks, but beat predicting no change between like cases. On SiO₂ on relaxed Si₀.₂₅Ge₀.₇₅(001): The alloy's order has two planes of pure Ge and two of half Ge in turn, which a trend with depth will follow."}], "members": [{"member": "25%: a vacancy of Si, 7.9 Å into the Si₀.₇₅Ge₀.₂₅ from interface 1, relaxed Si₀.₇₅Ge₀.₂₅(001) under SiO₂ (at Si62, which was bonded to three Si and one Ge), from the valence edge of Si₀.₇₅Ge₀.₂₅", "note": "In r²SCAN charge −3 lies 0.23 eV lower, by its relaxation alone, once the defect has moved to a site nearby, which isn't counted here. In HSE06's charge −1 a neighbouring Si has moved into the vacant site and left its own, which makes another defect. So a level between such a charge and another joins two different defects. In charge −1 the atoms ended in different forms in HSE06 and r²SCAN, so part of their difference is one of structure.", "HSE06": -0.04, "HISS": 0.28, "TASK": -0.22, "r²SCAN": -0.14}, {"member": "50%: a vacancy of Si, 8.0 Å into the Si₀.₅Ge₀.₅ from interface 1, relaxed Si₀.₅Ge₀.₅(001) under SiO₂ (at Si62, which was bonded to two Ge and two Si), from the valence edge of Si₀.₅Ge₀.₅", "note": "In HSE06's charge −4 every held start rebonded, so that the defect left the site at which it was made, or spread into the glass. A level to a charge that stayed includes that rearrangement, which needn't be undone when the carrier returns. In r²SCAN charge −3 lies 0.21 eV lower, by its relaxation alone, once the defect has moved to a site nearby, which isn't counted here. A cell of twice the area moves HSE06's energy of charge +1 by +0.15 eV, −1 by +0.16 eV and −4 by +0.16 eV, so the values aren't converged to better than that.", "HSE06": -0.04, "HISS": 0.06, "TASK": -0.2, "r²SCAN": -0.19}, {"member": "75%: a vacancy of Si, 8.0 Å into the Si₀.₂₅Ge₀.₇₅ from interface 1, relaxed Si₀.₂₅Ge₀.₇₅(001) under SiO₂ (at Si62, which was bonded to three Ge and one Si), from the valence edge of Si₀.₂₅Ge₀.₇₅", "note": "In r²SCAN charge −2 lies 0.30 eV lower, by its relaxation alone, once the defect has moved to a site nearby, which isn't counted here. In r²SCAN charge −3 lies 0.16 eV lower, by its relaxation alone, once the defect has moved to a site nearby, which isn't counted here. A cell of twice the area moves HSE06's energy of charge +1 by +0.19 eV and −2 by +0.17 eV, so the values aren't converged to better than that.", "HSE06": -0.13, "HISS": 0.18, "TASK": -0.21}]}, {"quantity": "the level 0/−1, in eV over the valence edge that each member names", "methods_and_checks": [{"for": ["25%: a vacancy of Si, 7.9 Å into the Si₀.₇₅Ge₀.₂₅ from interface 1, relaxed Si₀.₇₅Ge₀.₂₅(001) under SiO₂ (at Si62, which was bonded to three Si and one Ge), from the valence edge of Si₀.₇₅Ge₀.₂₅"], "about": "Plane-wave PAW DFT, with waves that fade out about a cutoff of 510 eV and end at 561, the one k-point (¼, ¼, ¼) and 0.01 eV of Gaussian smearing. The meta-GGA r²SCAN and the screened hybrid HSE06 each relaxed all the atoms, at a fixed lattice. Each cell is a periodic stack of 200 to 350 atoms or so, and a charge's images are corrected for in a model of layered dielectrics. Each charge has the lowest form that a search found near that site with the charge kept at the defect. Where a level lies outside the stack's gap, one of its charges is only metastable, and may lie several eV over a form that gives its carrier to the bands. A layer's band edges are calculated apart, in the same functional on a k-mesh, and lined up by the potential at its inner atoms. They are the bulk material's, and lack a thin layer's confinement, though a monolayer's are those of the lone sheet. A crystal's have r²SCAN's shift from spin–orbit coupling, which nothing else has, and a glass's lie in the tails of its bands. Against 10 measured levels of dangling bonds at Si and SiC under SiO₂, HSE06 was 0.58 eV off on average (28% of the gap). That failed our check, as it did no better between like cases than predicting no change. On Si its +1/0 levels were on average 0.31 eV too low (28%), and its 0/−1 levels 0.13 eV too high (12%). On SiC those of a C adatom over a second-layer C, which may not be the measured centre, were 2.01 eV too high (62%). Against 46 measured levels of main-group defects in bulk crystals, placed in the middle of such stacks' channels, HSE06 gave a value for 43, and was 0.13 eV off on average (7% of the gap). That missed our marks, but beat predicting no change between like cases. Against 24 measured levels of transition metals placed likewise, HSE06 was 0.18 eV off on average (13% of the gap). That passed our check. Against 9 measured levels in insulators, which are less surely assigned, HSE06 gave a value for 7, and was 0.54 eV off on average (8% of the insulator's calculated gap), mostly too low. That missed our marks, but beat predicting no change between like cases. Against 36 measured valence offsets at insulators, HSE06 was 0.73 eV off on average (36% of their size), mostly too low. That missed our marks, but beat predicting no change between like cases. HSE06's isotropic hyperfine couplings were a median of 22% from 9 measured ones. That missed our marks, but beat predicting no change between like cases. On SiO₂ on relaxed Si₀.₇₅Ge₀.₂₅(001): The alloy's order has two planes of pure Si and two of half Ge in turn, which a trend with depth will follow."}, {"for": ["50%: a vacancy of Si, 8.0 Å into the Si₀.₅Ge₀.₅ from interface 1, relaxed Si₀.₅Ge₀.₅(001) under SiO₂ (at Si62, which was bonded to two Ge and two Si), from the valence edge of Si₀.₅Ge₀.₅"], "about": "Plane-wave PAW DFT, with waves that fade out about a cutoff of 510 eV and end at 561, the one k-point (¼, ¼, ¼) and 0.01 eV of Gaussian smearing. The meta-GGA r²SCAN and the screened hybrid HSE06 each relaxed all the atoms, at a fixed lattice. Each cell is a periodic stack of 200 to 350 atoms or so, and a charge's images are corrected for in a model of layered dielectrics. Each charge has the lowest form that a search found near that site with the charge kept at the defect. Where a level lies outside the stack's gap, one of its charges is only metastable, and may lie several eV over a form that gives its carrier to the bands. A layer's band edges are calculated apart, in the same functional on a k-mesh, and lined up by the potential at its inner atoms. They are the bulk material's, and lack a thin layer's confinement, though a monolayer's are those of the lone sheet. A crystal's have r²SCAN's shift from spin–orbit coupling, which nothing else has, and a glass's lie in the tails of its bands. Against 10 measured levels of dangling bonds at Si and SiC under SiO₂, HSE06 was 0.58 eV off on average (28% of the gap). That failed our check, as it did no better between like cases than predicting no change. On Si its +1/0 levels were on average 0.31 eV too low (28%), and its 0/−1 levels 0.13 eV too high (12%). On SiC those of a C adatom over a second-layer C, which may not be the measured centre, were 2.01 eV too high (62%). Against 46 measured levels of main-group defects in bulk crystals, placed in the middle of such stacks' channels, HSE06 gave a value for 43, and was 0.13 eV off on average (7% of the gap). That missed our marks, but beat predicting no change between like cases. Against 24 measured levels of transition metals placed likewise, HSE06 was 0.18 eV off on average (13% of the gap). That passed our check. Against 9 measured levels in insulators, which are less surely assigned, HSE06 gave a value for 7, and was 0.54 eV off on average (8% of the insulator's calculated gap), mostly too low. That missed our marks, but beat predicting no change between like cases. Against 36 measured valence offsets at insulators, HSE06 was 0.73 eV off on average (36% of their size), mostly too low. That missed our marks, but beat predicting no change between like cases. HSE06's isotropic hyperfine couplings were a median of 22% from 9 measured ones. That missed our marks, but beat predicting no change between like cases."}, {"for": ["75%: a vacancy of Si, 8.0 Å into the Si₀.₂₅Ge₀.₇₅ from interface 1, relaxed Si₀.₂₅Ge₀.₇₅(001) under SiO₂ (at Si62, which was bonded to three Ge and one Si), from the valence edge of Si₀.₂₅Ge₀.₇₅"], "about": "Plane-wave PAW DFT, with waves that fade out about a cutoff of 510 eV and end at 561, the one k-point (¼, ¼, ¼) and 0.01 eV of Gaussian smearing. The meta-GGA r²SCAN and the screened hybrid HSE06 each relaxed all the atoms, at a fixed lattice. Each cell is a periodic stack of 200 to 350 atoms or so, and a charge's images are corrected for in a model of layered dielectrics. Each charge has the lowest form that a search found near that site with the charge kept at the defect. Where a level lies outside the stack's gap, one of its charges is only metastable, and may lie several eV over a form that gives its carrier to the bands. A layer's band edges are calculated apart, in the same functional on a k-mesh, and lined up by the potential at its inner atoms. They are the bulk material's, and lack a thin layer's confinement, though a monolayer's are those of the lone sheet. A crystal's have r²SCAN's shift from spin–orbit coupling, which nothing else has, and a glass's lie in the tails of its bands. Against 10 measured levels of dangling bonds at Si and SiC under SiO₂, HSE06 was 0.58 eV off on average (28% of the gap). That failed our check, as it did no better between like cases than predicting no change. On Si its +1/0 levels were on average 0.31 eV too low (28%), and its 0/−1 levels 0.13 eV too high (12%). On SiC those of a C adatom over a second-layer C, which may not be the measured centre, were 2.01 eV too high (62%). Against 46 measured levels of main-group defects in bulk crystals, placed in the middle of such stacks' channels, HSE06 gave a value for 43, and was 0.13 eV off on average (7% of the gap). That missed our marks, but beat predicting no change between like cases. Against 24 measured levels of transition metals placed likewise, HSE06 was 0.18 eV off on average (13% of the gap). That passed our check. Against 9 measured levels in insulators, which are less surely assigned, HSE06 gave a value for 7, and was 0.54 eV off on average (8% of the insulator's calculated gap), mostly too low. That missed our marks, but beat predicting no change between like cases. Against 36 measured valence offsets at insulators, HSE06 was 0.73 eV off on average (36% of their size), mostly too low. That missed our marks, but beat predicting no change between like cases. HSE06's isotropic hyperfine couplings were a median of 22% from 9 measured ones. That missed our marks, but beat predicting no change between like cases. On SiO₂ on relaxed Si₀.₂₅Ge₀.₇₅(001): The alloy's order has two planes of pure Ge and two of half Ge in turn, which a trend with depth will follow."}], "members": [{"member": "25%: a vacancy of Si, 7.9 Å into the Si₀.₇₅Ge₀.₂₅ from interface 1, relaxed Si₀.₇₅Ge₀.₂₅(001) under SiO₂ (at Si62, which was bonded to three Si and one Ge), from the valence edge of Si₀.₇₅Ge₀.₂₅", "note": "In r²SCAN charge −3 lies 0.23 eV lower, by its relaxation alone, once the defect has moved to a site nearby, which isn't counted here. In HSE06's charge −1 a neighbouring Si has moved into the vacant site and left its own, which makes another defect. So a level between such a charge and another joins two different defects. In charge −1 the atoms ended in different forms in HSE06 and r²SCAN, so part of their difference is one of structure."}, {"member": "50%: a vacancy of Si, 8.0 Å into the Si₀.₅Ge₀.₅ from interface 1, relaxed Si₀.₅Ge₀.₅(001) under SiO₂ (at Si62, which was bonded to two Ge and two Si), from the valence edge of Si₀.₅Ge₀.₅", "note": "In HSE06's charge −4 every held start rebonded, so that the defect left the site at which it was made, or spread into the glass. A level to a charge that stayed includes that rearrangement, which needn't be undone when the carrier returns. In r²SCAN charge −3 lies 0.21 eV lower, by its relaxation alone, once the defect has moved to a site nearby, which isn't counted here. A cell of twice the area moves HSE06's energy of charge +1 by +0.15 eV, −1 by +0.16 eV and −4 by +0.16 eV, so the values aren't converged to better than that.", "HSE06": 0.28, "HISS": 0.71, "TASK": 0.17, "r²SCAN": 0.09}, {"member": "75%: a vacancy of Si, 8.0 Å into the Si₀.₂₅Ge₀.₇₅ from interface 1, relaxed Si₀.₂₅Ge₀.₇₅(001) under SiO₂ (at Si62, which was bonded to three Ge and one Si), from the valence edge of Si₀.₂₅Ge₀.₇₅", "note": "In r²SCAN charge −2 lies 0.30 eV lower, by its relaxation alone, once the defect has moved to a site nearby, which isn't counted here. In r²SCAN charge −3 lies 0.16 eV lower, by its relaxation alone, once the defect has moved to a site nearby, which isn't counted here. A cell of twice the area moves HSE06's energy of charge +1 by +0.19 eV and −2 by +0.17 eV, so the values aren't converged to better than that.", "HSE06": 0.15, "HISS": 0.29, "TASK": 0.03, "r²SCAN": 0.0}]}, {"quantity": "the level −1/−2, in eV over the valence edge that each member names", "methods_and_checks": [{"for": ["25%: a vacancy of Si, 7.9 Å into the Si₀.₇₅Ge₀.₂₅ from interface 1, relaxed Si₀.₇₅Ge₀.₂₅(001) under SiO₂ (at Si62, which was bonded to three Si and one Ge), from the valence edge of Si₀.₇₅Ge₀.₂₅"], "about": "Plane-wave PAW DFT, with waves that fade out about a cutoff of 510 eV and end at 561, the one k-point (¼, ¼, ¼) and 0.01 eV of Gaussian smearing. The meta-GGA r²SCAN and the screened hybrid HSE06 each relaxed all the atoms, at a fixed lattice. Each cell is a periodic stack of 200 to 350 atoms or so, and a charge's images are corrected for in a model of layered dielectrics. Each charge has the lowest form that a search found near that site with the charge kept at the defect. Where a level lies outside the stack's gap, one of its charges is only metastable, and may lie several eV over a form that gives its carrier to the bands. A layer's band edges are calculated apart, in the same functional on a k-mesh, and lined up by the potential at its inner atoms. They are the bulk material's, and lack a thin layer's confinement, though a monolayer's are those of the lone sheet. A crystal's have r²SCAN's shift from spin–orbit coupling, which nothing else has, and a glass's lie in the tails of its bands. Against 10 measured levels of dangling bonds at Si and SiC under SiO₂, HSE06 was 0.58 eV off on average (28% of the gap). That failed our check, as it did no better between like cases than predicting no change. On Si its +1/0 levels were on average 0.31 eV too low (28%), and its 0/−1 levels 0.13 eV too high (12%). On SiC those of a C adatom over a second-layer C, which may not be the measured centre, were 2.01 eV too high (62%). Against 46 measured levels of main-group defects in bulk crystals, placed in the middle of such stacks' channels, HSE06 gave a value for 43, and was 0.13 eV off on average (7% of the gap). That missed our marks, but beat predicting no change between like cases. Against 24 measured levels of transition metals placed likewise, HSE06 was 0.18 eV off on average (13% of the gap). That passed our check. Against 9 measured levels in insulators, which are less surely assigned, HSE06 gave a value for 7, and was 0.54 eV off on average (8% of the insulator's calculated gap), mostly too low. That missed our marks, but beat predicting no change between like cases. Against 36 measured valence offsets at insulators, HSE06 was 0.73 eV off on average (36% of their size), mostly too low. That missed our marks, but beat predicting no change between like cases. HSE06's isotropic hyperfine couplings were a median of 22% from 9 measured ones. That missed our marks, but beat predicting no change between like cases. On SiO₂ on relaxed Si₀.₇₅Ge₀.₂₅(001): The alloy's order has two planes of pure Si and two of half Ge in turn, which a trend with depth will follow."}, {"for": ["50%: a vacancy of Si, 8.0 Å into the Si₀.₅Ge₀.₅ from interface 1, relaxed Si₀.₅Ge₀.₅(001) under SiO₂ (at Si62, which was bonded to two Ge and two Si), from the valence edge of Si₀.₅Ge₀.₅"], "about": "Plane-wave PAW DFT, with waves that fade out about a cutoff of 510 eV and end at 561, the one k-point (¼, ¼, ¼) and 0.01 eV of Gaussian smearing. The meta-GGA r²SCAN and the screened hybrid HSE06 each relaxed all the atoms, at a fixed lattice. Each cell is a periodic stack of 200 to 350 atoms or so, and a charge's images are corrected for in a model of layered dielectrics. Each charge has the lowest form that a search found near that site with the charge kept at the defect. Where a level lies outside the stack's gap, one of its charges is only metastable, and may lie several eV over a form that gives its carrier to the bands. A layer's band edges are calculated apart, in the same functional on a k-mesh, and lined up by the potential at its inner atoms. They are the bulk material's, and lack a thin layer's confinement, though a monolayer's are those of the lone sheet. A crystal's have r²SCAN's shift from spin–orbit coupling, which nothing else has, and a glass's lie in the tails of its bands. Against 10 measured levels of dangling bonds at Si and SiC under SiO₂, HSE06 was 0.58 eV off on average (28% of the gap). That failed our check, as it did no better between like cases than predicting no change. On Si its +1/0 levels were on average 0.31 eV too low (28%), and its 0/−1 levels 0.13 eV too high (12%). On SiC those of a C adatom over a second-layer C, which may not be the measured centre, were 2.01 eV too high (62%). Against 46 measured levels of main-group defects in bulk crystals, placed in the middle of such stacks' channels, HSE06 gave a value for 43, and was 0.13 eV off on average (7% of the gap). That missed our marks, but beat predicting no change between like cases. Against 24 measured levels of transition metals placed likewise, HSE06 was 0.18 eV off on average (13% of the gap). That passed our check. Against 9 measured levels in insulators, which are less surely assigned, HSE06 gave a value for 7, and was 0.54 eV off on average (8% of the insulator's calculated gap), mostly too low. That missed our marks, but beat predicting no change between like cases. Against 36 measured valence offsets at insulators, HSE06 was 0.73 eV off on average (36% of their size), mostly too low. That missed our marks, but beat predicting no change between like cases. HSE06's isotropic hyperfine couplings were a median of 22% from 9 measured ones. That missed our marks, but beat predicting no change between like cases."}, {"for": ["75%: a vacancy of Si, 8.0 Å into the Si₀.₂₅Ge₀.₇₅ from interface 1, relaxed Si₀.₂₅Ge₀.₇₅(001) under SiO₂ (at Si62, which was bonded to three Ge and one Si), from the valence edge of Si₀.₂₅Ge₀.₇₅"], "about": "Plane-wave PAW DFT, with waves that fade out about a cutoff of 510 eV and end at 561, the one k-point (¼, ¼, ¼) and 0.01 eV of Gaussian smearing. The meta-GGA r²SCAN and the screened hybrid HSE06 each relaxed all the atoms, at a fixed lattice. Each cell is a periodic stack of 200 to 350 atoms or so, and a charge's images are corrected for in a model of layered dielectrics. Each charge has the lowest form that a search found near that site with the charge kept at the defect. Where a level lies outside the stack's gap, one of its charges is only metastable, and may lie several eV over a form that gives its carrier to the bands. A layer's band edges are calculated apart, in the same functional on a k-mesh, and lined up by the potential at its inner atoms. They are the bulk material's, and lack a thin layer's confinement, though a monolayer's are those of the lone sheet. A crystal's have r²SCAN's shift from spin–orbit coupling, which nothing else has, and a glass's lie in the tails of its bands. Against 10 measured levels of dangling bonds at Si and SiC under SiO₂, HSE06 was 0.58 eV off on average (28% of the gap). That failed our check, as it did no better between like cases than predicting no change. On Si its +1/0 levels were on average 0.31 eV too low (28%), and its 0/−1 levels 0.13 eV too high (12%). On SiC those of a C adatom over a second-layer C, which may not be the measured centre, were 2.01 eV too high (62%). Against 46 measured levels of main-group defects in bulk crystals, placed in the middle of such stacks' channels, HSE06 gave a value for 43, and was 0.13 eV off on average (7% of the gap). That missed our marks, but beat predicting no change between like cases. Against 24 measured levels of transition metals placed likewise, HSE06 was 0.18 eV off on average (13% of the gap). That passed our check. Against 9 measured levels in insulators, which are less surely assigned, HSE06 gave a value for 7, and was 0.54 eV off on average (8% of the insulator's calculated gap), mostly too low. That missed our marks, but beat predicting no change between like cases. Against 36 measured valence offsets at insulators, HSE06 was 0.73 eV off on average (36% of their size), mostly too low. That missed our marks, but beat predicting no change between like cases. HSE06's isotropic hyperfine couplings were a median of 22% from 9 measured ones. That missed our marks, but beat predicting no change between like cases. On SiO₂ on relaxed Si₀.₂₅Ge₀.₇₅(001): The alloy's order has two planes of pure Ge and two of half Ge in turn, which a trend with depth will follow."}], "members": [{"member": "25%: a vacancy of Si, 7.9 Å into the Si₀.₇₅Ge₀.₂₅ from interface 1, relaxed Si₀.₇₅Ge₀.₂₅(001) under SiO₂ (at Si62, which was bonded to three Si and one Ge), from the valence edge of Si₀.₇₅Ge₀.₂₅", "note": "In r²SCAN charge −3 lies 0.23 eV lower, by its relaxation alone, once the defect has moved to a site nearby, which isn't counted here. In HSE06's charge −1 a neighbouring Si has moved into the vacant site and left its own, which makes another defect. So a level between such a charge and another joins two different defects. In charge −1 the atoms ended in different forms in HSE06 and r²SCAN, so part of their difference is one of structure.", "HISS": 1.05, "TASK": 0.6, "r²SCAN": 0.52}, {"member": "50%: a vacancy of Si, 8.0 Å into the Si₀.₅Ge₀.₅ from interface 1, relaxed Si₀.₅Ge₀.₅(001) under SiO₂ (at Si62, which was bonded to two Ge and two Si), from the valence edge of Si₀.₅Ge₀.₅", "note": "In HSE06's charge −4 every held start rebonded, so that the defect left the site at which it was made, or spread into the glass. A level to a charge that stayed includes that rearrangement, which needn't be undone when the carrier returns. In r²SCAN charge −3 lies 0.21 eV lower, by its relaxation alone, once the defect has moved to a site nearby, which isn't counted here. A cell of twice the area moves HSE06's energy of charge +1 by +0.15 eV, −1 by +0.16 eV and −4 by +0.16 eV, so the values aren't converged to better than that.", "HSE06": 0.57, "HISS": 0.84, "TASK": 0.41, "r²SCAN": 0.4}, {"member": "75%: a vacancy of Si, 8.0 Å into the Si₀.₂₅Ge₀.₇₅ from interface 1, relaxed Si₀.₂₅Ge₀.₇₅(001) under SiO₂ (at Si62, which was bonded to three Ge and one Si), from the valence edge of Si₀.₂₅Ge₀.₇₅", "note": "In r²SCAN charge −2 lies 0.30 eV lower, by its relaxation alone, once the defect has moved to a site nearby, which isn't counted here. In r²SCAN charge −3 lies 0.16 eV lower, by its relaxation alone, once the defect has moved to a site nearby, which isn't counted here. A cell of twice the area moves HSE06's energy of charge +1 by +0.19 eV and −2 by +0.17 eV, so the values aren't converged to better than that.", "HSE06": 0.45, "HISS": 0.8, "TASK": 0.51, "r²SCAN": 0.25}]}, {"quantity": "the formation energy of charge +1, in eV, with atoms exchanged with their elements and the Fermi level at the valence edge that each member names", "methods_and_checks": [{"for": ["25%: a vacancy of Si, 7.9 Å into the Si₀.₇₅Ge₀.₂₅ from interface 1, relaxed Si₀.₇₅Ge₀.₂₅(001) under SiO₂ (at Si62, which was bonded to three Si and one Ge), from the valence edge of Si₀.₇₅Ge₀.₂₅"], "about": "Plane-wave PAW DFT, with waves that fade out about a cutoff of 510 eV and end at 561, the one k-point (¼, ¼, ¼) and 0.01 eV of Gaussian smearing. The meta-GGA r²SCAN and the screened hybrid HSE06 each relaxed all the atoms, at a fixed lattice. Each cell is a periodic stack of 200 to 350 atoms or so, and a charge's images are corrected for in a model of layered dielectrics. Each charge has the lowest form that a search found near that site with the charge kept at the defect. Where a level lies outside the stack's gap, one of its charges is only metastable, and may lie several eV over a form that gives its carrier to the bands. A layer's band edges are calculated apart, in the same functional on a k-mesh, and lined up by the potential at its inner atoms. They are the bulk material's, and lack a thin layer's confinement, though a monolayer's are those of the lone sheet. A crystal's have r²SCAN's shift from spin–orbit coupling, which nothing else has, and a glass's lie in the tails of its bands. Against 10 measured levels of dangling bonds at Si and SiC under SiO₂, HSE06 was 0.58 eV off on average (28% of the gap). That failed our check, as it did no better between like cases than predicting no change. On Si its +1/0 levels were on average 0.31 eV too low (28%), and its 0/−1 levels 0.13 eV too high (12%). On SiC those of a C adatom over a second-layer C, which may not be the measured centre, were 2.01 eV too high (62%). Against 46 measured levels of main-group defects in bulk crystals, placed in the middle of such stacks' channels, HSE06 gave a value for 43, and was 0.13 eV off on average (7% of the gap). That missed our marks, but beat predicting no change between like cases. Against 24 measured levels of transition metals placed likewise, HSE06 was 0.18 eV off on average (13% of the gap). That passed our check. Against 9 measured levels in insulators, which are less surely assigned, HSE06 gave a value for 7, and was 0.54 eV off on average (8% of the insulator's calculated gap), mostly too low. That missed our marks, but beat predicting no change between like cases. Against 36 measured valence offsets at insulators, HSE06 was 0.73 eV off on average (36% of their size), mostly too low. That missed our marks, but beat predicting no change between like cases. HSE06's isotropic hyperfine couplings were a median of 22% from 9 measured ones. That missed our marks, but beat predicting no change between like cases. On SiO₂ on relaxed Si₀.₇₅Ge₀.₂₅(001): The alloy's order has two planes of pure Si and two of half Ge in turn, which a trend with depth will follow."}, {"for": ["50%: a vacancy of Si, 8.0 Å into the Si₀.₅Ge₀.₅ from interface 1, relaxed Si₀.₅Ge₀.₅(001) under SiO₂ (at Si62, which was bonded to two Ge and two Si), from the valence edge of Si₀.₅Ge₀.₅"], "about": "Plane-wave PAW DFT, with waves that fade out about a cutoff of 510 eV and end at 561, the one k-point (¼, ¼, ¼) and 0.01 eV of Gaussian smearing. The meta-GGA r²SCAN and the screened hybrid HSE06 each relaxed all the atoms, at a fixed lattice. Each cell is a periodic stack of 200 to 350 atoms or so, and a charge's images are corrected for in a model of layered dielectrics. Each charge has the lowest form that a search found near that site with the charge kept at the defect. Where a level lies outside the stack's gap, one of its charges is only metastable, and may lie several eV over a form that gives its carrier to the bands. A layer's band edges are calculated apart, in the same functional on a k-mesh, and lined up by the potential at its inner atoms. They are the bulk material's, and lack a thin layer's confinement, though a monolayer's are those of the lone sheet. A crystal's have r²SCAN's shift from spin–orbit coupling, which nothing else has, and a glass's lie in the tails of its bands. Against 10 measured levels of dangling bonds at Si and SiC under SiO₂, HSE06 was 0.58 eV off on average (28% of the gap). That failed our check, as it did no better between like cases than predicting no change. On Si its +1/0 levels were on average 0.31 eV too low (28%), and its 0/−1 levels 0.13 eV too high (12%). On SiC those of a C adatom over a second-layer C, which may not be the measured centre, were 2.01 eV too high (62%). Against 46 measured levels of main-group defects in bulk crystals, placed in the middle of such stacks' channels, HSE06 gave a value for 43, and was 0.13 eV off on average (7% of the gap). That missed our marks, but beat predicting no change between like cases. Against 24 measured levels of transition metals placed likewise, HSE06 was 0.18 eV off on average (13% of the gap). That passed our check. Against 9 measured levels in insulators, which are less surely assigned, HSE06 gave a value for 7, and was 0.54 eV off on average (8% of the insulator's calculated gap), mostly too low. That missed our marks, but beat predicting no change between like cases. Against 36 measured valence offsets at insulators, HSE06 was 0.73 eV off on average (36% of their size), mostly too low. That missed our marks, but beat predicting no change between like cases. HSE06's isotropic hyperfine couplings were a median of 22% from 9 measured ones. That missed our marks, but beat predicting no change between like cases."}, {"for": ["75%: a vacancy of Si, 8.0 Å into the Si₀.₂₅Ge₀.₇₅ from interface 1, relaxed Si₀.₂₅Ge₀.₇₅(001) under SiO₂ (at Si62, which was bonded to three Ge and one Si), from the valence edge of Si₀.₂₅Ge₀.₇₅"], "about": "Plane-wave PAW DFT, with waves that fade out about a cutoff of 510 eV and end at 561, the one k-point (¼, ¼, ¼) and 0.01 eV of Gaussian smearing. The meta-GGA r²SCAN and the screened hybrid HSE06 each relaxed all the atoms, at a fixed lattice. Each cell is a periodic stack of 200 to 350 atoms or so, and a charge's images are corrected for in a model of layered dielectrics. Each charge has the lowest form that a search found near that site with the charge kept at the defect. Where a level lies outside the stack's gap, one of its charges is only metastable, and may lie several eV over a form that gives its carrier to the bands. A layer's band edges are calculated apart, in the same functional on a k-mesh, and lined up by the potential at its inner atoms. They are the bulk material's, and lack a thin layer's confinement, though a monolayer's are those of the lone sheet. A crystal's have r²SCAN's shift from spin–orbit coupling, which nothing else has, and a glass's lie in the tails of its bands. Against 10 measured levels of dangling bonds at Si and SiC under SiO₂, HSE06 was 0.58 eV off on average (28% of the gap). That failed our check, as it did no better between like cases than predicting no change. On Si its +1/0 levels were on average 0.31 eV too low (28%), and its 0/−1 levels 0.13 eV too high (12%). On SiC those of a C adatom over a second-layer C, which may not be the measured centre, were 2.01 eV too high (62%). Against 46 measured levels of main-group defects in bulk crystals, placed in the middle of such stacks' channels, HSE06 gave a value for 43, and was 0.13 eV off on average (7% of the gap). That missed our marks, but beat predicting no change between like cases. Against 24 measured levels of transition metals placed likewise, HSE06 was 0.18 eV off on average (13% of the gap). That passed our check. Against 9 measured levels in insulators, which are less surely assigned, HSE06 gave a value for 7, and was 0.54 eV off on average (8% of the insulator's calculated gap), mostly too low. That missed our marks, but beat predicting no change between like cases. Against 36 measured valence offsets at insulators, HSE06 was 0.73 eV off on average (36% of their size), mostly too low. That missed our marks, but beat predicting no change between like cases. HSE06's isotropic hyperfine couplings were a median of 22% from 9 measured ones. That missed our marks, but beat predicting no change between like cases. On SiO₂ on relaxed Si₀.₂₅Ge₀.₇₅(001): The alloy's order has two planes of pure Ge and two of half Ge in turn, which a trend with depth will follow."}], "members": [{"member": "25%: a vacancy of Si, 7.9 Å into the Si₀.₇₅Ge₀.₂₅ from interface 1, relaxed Si₀.₇₅Ge₀.₂₅(001) under SiO₂ (at Si62, which was bonded to three Si and one Ge), from the valence edge of Si₀.₇₅Ge₀.₂₅", "note": "In r²SCAN charge −3 lies 0.23 eV lower, by its relaxation alone, once the defect has moved to a site nearby, which isn't counted here. In HSE06's charge −1 a neighbouring Si has moved into the vacant site and left its own, which makes another defect. So a level between such a charge and another joins two different defects. In charge −1 the atoms ended in different forms in HSE06 and r²SCAN, so part of their difference is one of structure.", "HSE06": 3.97, "HISS": 4.25, "r²SCAN": 3.91}, {"member": "50%: a vacancy of Si, 8.0 Å into the Si₀.₅Ge₀.₅ from interface 1, relaxed Si₀.₅Ge₀.₅(001) under SiO₂ (at Si62, which was bonded to two Ge and two Si), from the valence edge of Si₀.₅Ge₀.₅", "note": "In HSE06's charge −4 every held start rebonded, so that the defect left the site at which it was made, or spread into the glass. A level to a charge that stayed includes that rearrangement, which needn't be undone when the carrier returns. In r²SCAN charge −3 lies 0.21 eV lower, by its relaxation alone, once the defect has moved to a site nearby, which isn't counted here. A cell of twice the area moves HSE06's energy of charge +1 by +0.15 eV, −1 by +0.16 eV and −4 by +0.16 eV, so the values aren't converged to better than that.", "HSE06": 3.77, "HISS": 4.07, "r²SCAN": 3.74}, {"member": "75%: a vacancy of Si, 8.0 Å into the Si₀.₂₅Ge₀.₇₅ from interface 1, relaxed Si₀.₂₅Ge₀.₇₅(001) under SiO₂ (at Si62, which was bonded to three Ge and one Si), from the valence edge of Si₀.₂₅Ge₀.₇₅", "note": "In r²SCAN charge −2 lies 0.30 eV lower, by its relaxation alone, once the defect has moved to a site nearby, which isn't counted here. In r²SCAN charge −3 lies 0.16 eV lower, by its relaxation alone, once the defect has moved to a site nearby, which isn't counted here. A cell of twice the area moves HSE06's energy of charge +1 by +0.19 eV and −2 by +0.17 eV, so the values aren't converged to better than that.", "HSE06": 3.63, "HISS": 3.95, "r²SCAN": 3.57}], "agreement": {"margin": 0.05, "all methods": {"on_each_member's_sign": {"agree": 3, "disagree": 0}, "on_each_pair's_order": {"agree": 3, "disagree": 0}}, "HISS against HSE06": {"on_each_member's_sign": {"agree": 3, "disagree": 0}, "on_each_pair's_order": {"agree": 3, "disagree": 0}, "mean_difference": 0.3, "mean_absolute_difference_as_percent_of_the_mean_size": 7.9, "mean_absolute_difference_in_changes_between_members_as_percent_of_their_mean_size": 11.8}, "r²SCAN against HSE06": {"on_each_member's_sign": {"agree": 3, "disagree": 0}, "on_each_pair's_order": {"agree": 3, "disagree": 0}, "mean_difference": -0.05, "mean_absolute_difference_as_percent_of_the_mean_size": 1.3, "mean_absolute_difference_in_changes_between_members_as_percent_of_their_mean_size": 8.8}}}, {"quantity": "the formation energy of charge 0, in eV, with atoms exchanged with their elements", "methods_and_checks": [{"for": ["25%: a vacancy of Si, 7.9 Å into the Si₀.₇₅Ge₀.₂₅ from interface 1, relaxed Si₀.₇₅Ge₀.₂₅(001) under SiO₂ (at Si62, which was bonded to three Si and one Ge), from the valence edge of Si₀.₇₅Ge₀.₂₅"], "about": "Plane-wave PAW DFT, with waves that fade out about a cutoff of 510 eV and end at 561, the one k-point (¼, ¼, ¼) and 0.01 eV of Gaussian smearing. The meta-GGA r²SCAN and the screened hybrid HSE06 each relaxed all the atoms, at a fixed lattice. Each cell is a periodic stack of 200 to 350 atoms or so, and a charge's images are corrected for in a model of layered dielectrics. Each charge has the lowest form that a search found near that site with the charge kept at the defect. Where a level lies outside the stack's gap, one of its charges is only metastable, and may lie several eV over a form that gives its carrier to the bands. A layer's band edges are calculated apart, in the same functional on a k-mesh, and lined up by the potential at its inner atoms. They are the bulk material's, and lack a thin layer's confinement, though a monolayer's are those of the lone sheet. A crystal's have r²SCAN's shift from spin–orbit coupling, which nothing else has, and a glass's lie in the tails of its bands. Against 10 measured levels of dangling bonds at Si and SiC under SiO₂, HSE06 was 0.58 eV off on average (28% of the gap). That failed our check, as it did no better between like cases than predicting no change. On Si its +1/0 levels were on average 0.31 eV too low (28%), and its 0/−1 levels 0.13 eV too high (12%). On SiC those of a C adatom over a second-layer C, which may not be the measured centre, were 2.01 eV too high (62%). Against 46 measured levels of main-group defects in bulk crystals, placed in the middle of such stacks' channels, HSE06 gave a value for 43, and was 0.13 eV off on average (7% of the gap). That missed our marks, but beat predicting no change between like cases. Against 24 measured levels of transition metals placed likewise, HSE06 was 0.18 eV off on average (13% of the gap). That passed our check. Against 9 measured levels in insulators, which are less surely assigned, HSE06 gave a value for 7, and was 0.54 eV off on average (8% of the insulator's calculated gap), mostly too low. That missed our marks, but beat predicting no change between like cases. Against 36 measured valence offsets at insulators, HSE06 was 0.73 eV off on average (36% of their size), mostly too low. That missed our marks, but beat predicting no change between like cases. HSE06's isotropic hyperfine couplings were a median of 22% from 9 measured ones. That missed our marks, but beat predicting no change between like cases. On SiO₂ on relaxed Si₀.₇₅Ge₀.₂₅(001): The alloy's order has two planes of pure Si and two of half Ge in turn, which a trend with depth will follow."}, {"for": ["50%: a vacancy of Si, 8.0 Å into the Si₀.₅Ge₀.₅ from interface 1, relaxed Si₀.₅Ge₀.₅(001) under SiO₂ (at Si62, which was bonded to two Ge and two Si), from the valence edge of Si₀.₅Ge₀.₅"], "about": "Plane-wave PAW DFT, with waves that fade out about a cutoff of 510 eV and end at 561, the one k-point (¼, ¼, ¼) and 0.01 eV of Gaussian smearing. The meta-GGA r²SCAN and the screened hybrid HSE06 each relaxed all the atoms, at a fixed lattice. Each cell is a periodic stack of 200 to 350 atoms or so, and a charge's images are corrected for in a model of layered dielectrics. Each charge has the lowest form that a search found near that site with the charge kept at the defect. Where a level lies outside the stack's gap, one of its charges is only metastable, and may lie several eV over a form that gives its carrier to the bands. A layer's band edges are calculated apart, in the same functional on a k-mesh, and lined up by the potential at its inner atoms. They are the bulk material's, and lack a thin layer's confinement, though a monolayer's are those of the lone sheet. A crystal's have r²SCAN's shift from spin–orbit coupling, which nothing else has, and a glass's lie in the tails of its bands. Against 10 measured levels of dangling bonds at Si and SiC under SiO₂, HSE06 was 0.58 eV off on average (28% of the gap). That failed our check, as it did no better between like cases than predicting no change. On Si its +1/0 levels were on average 0.31 eV too low (28%), and its 0/−1 levels 0.13 eV too high (12%). On SiC those of a C adatom over a second-layer C, which may not be the measured centre, were 2.01 eV too high (62%). Against 46 measured levels of main-group defects in bulk crystals, placed in the middle of such stacks' channels, HSE06 gave a value for 43, and was 0.13 eV off on average (7% of the gap). That missed our marks, but beat predicting no change between like cases. Against 24 measured levels of transition metals placed likewise, HSE06 was 0.18 eV off on average (13% of the gap). That passed our check. Against 9 measured levels in insulators, which are less surely assigned, HSE06 gave a value for 7, and was 0.54 eV off on average (8% of the insulator's calculated gap), mostly too low. That missed our marks, but beat predicting no change between like cases. Against 36 measured valence offsets at insulators, HSE06 was 0.73 eV off on average (36% of their size), mostly too low. That missed our marks, but beat predicting no change between like cases. HSE06's isotropic hyperfine couplings were a median of 22% from 9 measured ones. That missed our marks, but beat predicting no change between like cases."}, {"for": ["75%: a vacancy of Si, 8.0 Å into the Si₀.₂₅Ge₀.₇₅ from interface 1, relaxed Si₀.₂₅Ge₀.₇₅(001) under SiO₂ (at Si62, which was bonded to three Ge and one Si), from the valence edge of Si₀.₂₅Ge₀.₇₅"], "about": "Plane-wave PAW DFT, with waves that fade out about a cutoff of 510 eV and end at 561, the one k-point (¼, ¼, ¼) and 0.01 eV of Gaussian smearing. The meta-GGA r²SCAN and the screened hybrid HSE06 each relaxed all the atoms, at a fixed lattice. Each cell is a periodic stack of 200 to 350 atoms or so, and a charge's images are corrected for in a model of layered dielectrics. Each charge has the lowest form that a search found near that site with the charge kept at the defect. Where a level lies outside the stack's gap, one of its charges is only metastable, and may lie several eV over a form that gives its carrier to the bands. A layer's band edges are calculated apart, in the same functional on a k-mesh, and lined up by the potential at its inner atoms. They are the bulk material's, and lack a thin layer's confinement, though a monolayer's are those of the lone sheet. A crystal's have r²SCAN's shift from spin–orbit coupling, which nothing else has, and a glass's lie in the tails of its bands. Against 10 measured levels of dangling bonds at Si and SiC under SiO₂, HSE06 was 0.58 eV off on average (28% of the gap). That failed our check, as it did no better between like cases than predicting no change. On Si its +1/0 levels were on average 0.31 eV too low (28%), and its 0/−1 levels 0.13 eV too high (12%). On SiC those of a C adatom over a second-layer C, which may not be the measured centre, were 2.01 eV too high (62%). Against 46 measured levels of main-group defects in bulk crystals, placed in the middle of such stacks' channels, HSE06 gave a value for 43, and was 0.13 eV off on average (7% of the gap). That missed our marks, but beat predicting no change between like cases. Against 24 measured levels of transition metals placed likewise, HSE06 was 0.18 eV off on average (13% of the gap). That passed our check. Against 9 measured levels in insulators, which are less surely assigned, HSE06 gave a value for 7, and was 0.54 eV off on average (8% of the insulator's calculated gap), mostly too low. That missed our marks, but beat predicting no change between like cases. Against 36 measured valence offsets at insulators, HSE06 was 0.73 eV off on average (36% of their size), mostly too low. That missed our marks, but beat predicting no change between like cases. HSE06's isotropic hyperfine couplings were a median of 22% from 9 measured ones. That missed our marks, but beat predicting no change between like cases. On SiO₂ on relaxed Si₀.₂₅Ge₀.₇₅(001): The alloy's order has two planes of pure Ge and two of half Ge in turn, which a trend with depth will follow."}], "members": [{"member": "25%: a vacancy of Si, 7.9 Å into the Si₀.₇₅Ge₀.₂₅ from interface 1, relaxed Si₀.₇₅Ge₀.₂₅(001) under SiO₂ (at Si62, which was bonded to three Si and one Ge), from the valence edge of Si₀.₇₅Ge₀.₂₅", "note": "In r²SCAN charge −3 lies 0.23 eV lower, by its relaxation alone, once the defect has moved to a site nearby, which isn't counted here. In HSE06's charge −1 a neighbouring Si has moved into the vacant site and left its own, which makes another defect. So a level between such a charge and another joins two different defects. In charge −1 the atoms ended in different forms in HSE06 and r²SCAN, so part of their difference is one of structure.", "HSE06": 3.93, "HISS": 4.52, "r²SCAN": 3.76}, {"member": "50%: a vacancy of Si, 8.0 Å into the Si₀.₅Ge₀.₅ from interface 1, relaxed Si₀.₅Ge₀.₅(001) under SiO₂ (at Si62, which was bonded to two Ge and two Si), from the valence edge of Si₀.₅Ge₀.₅", "note": "In HSE06's charge −4 every held start rebonded, so that the defect left the site at which it was made, or spread into the glass. A level to a charge that stayed includes that rearrangement, which needn't be undone when the carrier returns. In r²SCAN charge −3 lies 0.21 eV lower, by its relaxation alone, once the defect has moved to a site nearby, which isn't counted here. A cell of twice the area moves HSE06's energy of charge +1 by +0.15 eV, −1 by +0.16 eV and −4 by +0.16 eV, so the values aren't converged to better than that.", "HSE06": 3.73, "HISS": 4.13, "r²SCAN": 3.55}, {"member": "75%: a vacancy of Si, 8.0 Å into the Si₀.₂₅Ge₀.₇₅ from interface 1, relaxed Si₀.₂₅Ge₀.₇₅(001) under SiO₂ (at Si62, which was bonded to three Ge and one Si), from the valence edge of Si₀.₂₅Ge₀.₇₅", "note": "In r²SCAN charge −2 lies 0.30 eV lower, by its relaxation alone, once the defect has moved to a site nearby, which isn't counted here. In r²SCAN charge −3 lies 0.16 eV lower, by its relaxation alone, once the defect has moved to a site nearby, which isn't counted here. A cell of twice the area moves HSE06's energy of charge +1 by +0.19 eV and −2 by +0.17 eV, so the values aren't converged to better than that.", "HSE06": 3.5, "HISS": 4.14, "r²SCAN": 3.31}], "agreement": {"margin": 0.05, "all methods": {"on_each_member's_sign": {"agree": 3, "disagree": 0}, "on_each_pair's_order": {"agree": 2, "disagree": 0, "too_close_to_tell": 1}}, "HISS against HSE06": {"on_each_member's_sign": {"agree": 3, "disagree": 0}, "on_each_pair's_order": {"agree": 2, "disagree": 0, "too_close_to_tell": 1}, "mean_difference": 0.543, "mean_absolute_difference_as_percent_of_the_mean_size": 14.6, "mean_absolute_difference_in_changes_between_members_as_percent_of_their_mean_size": 55.8}, "r²SCAN against HSE06": {"on_each_member's_sign": {"agree": 3, "disagree": 0}, "on_each_pair's_order": {"agree": 3, "disagree": 0}, "mean_difference": -0.18, "mean_absolute_difference_as_percent_of_the_mean_size": 4.8, "mean_absolute_difference_in_changes_between_members_as_percent_of_their_mean_size": 4.7}}}, {"quantity": "the formation energy of charge −1, in eV, with atoms exchanged with their elements and the Fermi level at the valence edge that each member names", "methods_and_checks": [{"for": ["25%: a vacancy of Si, 7.9 Å into the Si₀.₇₅Ge₀.₂₅ from interface 1, relaxed Si₀.₇₅Ge₀.₂₅(001) under SiO₂ (at Si62, which was bonded to three Si and one Ge), from the valence edge of Si₀.₇₅Ge₀.₂₅"], "about": "Plane-wave PAW DFT, with waves that fade out about a cutoff of 510 eV and end at 561, the one k-point (¼, ¼, ¼) and 0.01 eV of Gaussian smearing. The meta-GGA r²SCAN and the screened hybrid HSE06 each relaxed all the atoms, at a fixed lattice. Each cell is a periodic stack of 200 to 350 atoms or so, and a charge's images are corrected for in a model of layered dielectrics. Each charge has the lowest form that a search found near that site with the charge kept at the defect. Where a level lies outside the stack's gap, one of its charges is only metastable, and may lie several eV over a form that gives its carrier to the bands. A layer's band edges are calculated apart, in the same functional on a k-mesh, and lined up by the potential at its inner atoms. They are the bulk material's, and lack a thin layer's confinement, though a monolayer's are those of the lone sheet. A crystal's have r²SCAN's shift from spin–orbit coupling, which nothing else has, and a glass's lie in the tails of its bands. Against 10 measured levels of dangling bonds at Si and SiC under SiO₂, HSE06 was 0.58 eV off on average (28% of the gap). That failed our check, as it did no better between like cases than predicting no change. On Si its +1/0 levels were on average 0.31 eV too low (28%), and its 0/−1 levels 0.13 eV too high (12%). On SiC those of a C adatom over a second-layer C, which may not be the measured centre, were 2.01 eV too high (62%). Against 46 measured levels of main-group defects in bulk crystals, placed in the middle of such stacks' channels, HSE06 gave a value for 43, and was 0.13 eV off on average (7% of the gap). That missed our marks, but beat predicting no change between like cases. Against 24 measured levels of transition metals placed likewise, HSE06 was 0.18 eV off on average (13% of the gap). That passed our check. Against 9 measured levels in insulators, which are less surely assigned, HSE06 gave a value for 7, and was 0.54 eV off on average (8% of the insulator's calculated gap), mostly too low. That missed our marks, but beat predicting no change between like cases. Against 36 measured valence offsets at insulators, HSE06 was 0.73 eV off on average (36% of their size), mostly too low. That missed our marks, but beat predicting no change between like cases. HSE06's isotropic hyperfine couplings were a median of 22% from 9 measured ones. That missed our marks, but beat predicting no change between like cases. On SiO₂ on relaxed Si₀.₇₅Ge₀.₂₅(001): The alloy's order has two planes of pure Si and two of half Ge in turn, which a trend with depth will follow."}, {"for": ["50%: a vacancy of Si, 8.0 Å into the Si₀.₅Ge₀.₅ from interface 1, relaxed Si₀.₅Ge₀.₅(001) under SiO₂ (at Si62, which was bonded to two Ge and two Si), from the valence edge of Si₀.₅Ge₀.₅"], "about": "Plane-wave PAW DFT, with waves that fade out about a cutoff of 510 eV and end at 561, the one k-point (¼, ¼, ¼) and 0.01 eV of Gaussian smearing. The meta-GGA r²SCAN and the screened hybrid HSE06 each relaxed all the atoms, at a fixed lattice. Each cell is a periodic stack of 200 to 350 atoms or so, and a charge's images are corrected for in a model of layered dielectrics. Each charge has the lowest form that a search found near that site with the charge kept at the defect. Where a level lies outside the stack's gap, one of its charges is only metastable, and may lie several eV over a form that gives its carrier to the bands. A layer's band edges are calculated apart, in the same functional on a k-mesh, and lined up by the potential at its inner atoms. They are the bulk material's, and lack a thin layer's confinement, though a monolayer's are those of the lone sheet. A crystal's have r²SCAN's shift from spin–orbit coupling, which nothing else has, and a glass's lie in the tails of its bands. Against 10 measured levels of dangling bonds at Si and SiC under SiO₂, HSE06 was 0.58 eV off on average (28% of the gap). That failed our check, as it did no better between like cases than predicting no change. On Si its +1/0 levels were on average 0.31 eV too low (28%), and its 0/−1 levels 0.13 eV too high (12%). On SiC those of a C adatom over a second-layer C, which may not be the measured centre, were 2.01 eV too high (62%). Against 46 measured levels of main-group defects in bulk crystals, placed in the middle of such stacks' channels, HSE06 gave a value for 43, and was 0.13 eV off on average (7% of the gap). That missed our marks, but beat predicting no change between like cases. Against 24 measured levels of transition metals placed likewise, HSE06 was 0.18 eV off on average (13% of the gap). That passed our check. Against 9 measured levels in insulators, which are less surely assigned, HSE06 gave a value for 7, and was 0.54 eV off on average (8% of the insulator's calculated gap), mostly too low. That missed our marks, but beat predicting no change between like cases. Against 36 measured valence offsets at insulators, HSE06 was 0.73 eV off on average (36% of their size), mostly too low. That missed our marks, but beat predicting no change between like cases. HSE06's isotropic hyperfine couplings were a median of 22% from 9 measured ones. That missed our marks, but beat predicting no change between like cases."}, {"for": ["75%: a vacancy of Si, 8.0 Å into the Si₀.₂₅Ge₀.₇₅ from interface 1, relaxed Si₀.₂₅Ge₀.₇₅(001) under SiO₂ (at Si62, which was bonded to three Ge and one Si), from the valence edge of Si₀.₂₅Ge₀.₇₅"], "about": "Plane-wave PAW DFT, with waves that fade out about a cutoff of 510 eV and end at 561, the one k-point (¼, ¼, ¼) and 0.01 eV of Gaussian smearing. The meta-GGA r²SCAN and the screened hybrid HSE06 each relaxed all the atoms, at a fixed lattice. Each cell is a periodic stack of 200 to 350 atoms or so, and a charge's images are corrected for in a model of layered dielectrics. Each charge has the lowest form that a search found near that site with the charge kept at the defect. Where a level lies outside the stack's gap, one of its charges is only metastable, and may lie several eV over a form that gives its carrier to the bands. A layer's band edges are calculated apart, in the same functional on a k-mesh, and lined up by the potential at its inner atoms. They are the bulk material's, and lack a thin layer's confinement, though a monolayer's are those of the lone sheet. A crystal's have r²SCAN's shift from spin–orbit coupling, which nothing else has, and a glass's lie in the tails of its bands. Against 10 measured levels of dangling bonds at Si and SiC under SiO₂, HSE06 was 0.58 eV off on average (28% of the gap). That failed our check, as it did no better between like cases than predicting no change. On Si its +1/0 levels were on average 0.31 eV too low (28%), and its 0/−1 levels 0.13 eV too high (12%). On SiC those of a C adatom over a second-layer C, which may not be the measured centre, were 2.01 eV too high (62%). Against 46 measured levels of main-group defects in bulk crystals, placed in the middle of such stacks' channels, HSE06 gave a value for 43, and was 0.13 eV off on average (7% of the gap). That missed our marks, but beat predicting no change between like cases. Against 24 measured levels of transition metals placed likewise, HSE06 was 0.18 eV off on average (13% of the gap). That passed our check. Against 9 measured levels in insulators, which are less surely assigned, HSE06 gave a value for 7, and was 0.54 eV off on average (8% of the insulator's calculated gap), mostly too low. That missed our marks, but beat predicting no change between like cases. Against 36 measured valence offsets at insulators, HSE06 was 0.73 eV off on average (36% of their size), mostly too low. That missed our marks, but beat predicting no change between like cases. HSE06's isotropic hyperfine couplings were a median of 22% from 9 measured ones. That missed our marks, but beat predicting no change between like cases. On SiO₂ on relaxed Si₀.₂₅Ge₀.₇₅(001): The alloy's order has two planes of pure Ge and two of half Ge in turn, which a trend with depth will follow."}], "members": [{"member": "25%: a vacancy of Si, 7.9 Å into the Si₀.₇₅Ge₀.₂₅ from interface 1, relaxed Si₀.₇₅Ge₀.₂₅(001) under SiO₂ (at Si62, which was bonded to three Si and one Ge), from the valence edge of Si₀.₇₅Ge₀.₂₅", "note": "In r²SCAN charge −3 lies 0.23 eV lower, by its relaxation alone, once the defect has moved to a site nearby, which isn't counted here. In HSE06's charge −1 a neighbouring Si has moved into the vacant site and left its own, which makes another defect. So a level between such a charge and another joins two different defects. In charge −1 the atoms ended in different forms in HSE06 and r²SCAN, so part of their difference is one of structure.", "HSE06": 4.36, "HISS": 5.11, "r²SCAN": 4.0}, {"member": "50%: a vacancy of Si, 8.0 Å into the Si₀.₅Ge₀.₅ from interface 1, relaxed Si₀.₅Ge₀.₅(001) under SiO₂ (at Si62, which was bonded to two Ge and two Si), from the valence edge of Si₀.₅Ge₀.₅", "note": "In HSE06's charge −4 every held start rebonded, so that the defect left the site at which it was made, or spread into the glass. A level to a charge that stayed includes that rearrangement, which needn't be undone when the carrier returns. In r²SCAN charge −3 lies 0.21 eV lower, by its relaxation alone, once the defect has moved to a site nearby, which isn't counted here. A cell of twice the area moves HSE06's energy of charge +1 by +0.15 eV, −1 by +0.16 eV and −4 by +0.16 eV, so the values aren't converged to better than that.", "HSE06": 4.01, "HISS": 4.84, "r²SCAN": 3.64}, {"member": "75%: a vacancy of Si, 8.0 Å into the Si₀.₂₅Ge₀.₇₅ from interface 1, relaxed Si₀.₂₅Ge₀.₇₅(001) under SiO₂ (at Si62, which was bonded to three Ge and one Si), from the valence edge of Si₀.₂₅Ge₀.₇₅", "note": "In r²SCAN charge −2 lies 0.30 eV lower, by its relaxation alone, once the defect has moved to a site nearby, which isn't counted here. In r²SCAN charge −3 lies 0.16 eV lower, by its relaxation alone, once the defect has moved to a site nearby, which isn't counted here. A cell of twice the area moves HSE06's energy of charge +1 by +0.19 eV and −2 by +0.17 eV, so the values aren't converged to better than that.", "HSE06": 3.65, "HISS": 4.43, "r²SCAN": 3.31}], "agreement": {"margin": 0.05, "all methods": {"on_each_member's_sign": {"agree": 3, "disagree": 0}, "on_each_pair's_order": {"agree": 3, "disagree": 0}}, "HISS against HSE06": {"on_each_member's_sign": {"agree": 3, "disagree": 0}, "on_each_pair's_order": {"agree": 3, "disagree": 0}, "mean_difference": 0.787, "mean_absolute_difference_as_percent_of_the_mean_size": 19.6, "mean_absolute_difference_in_changes_between_members_as_percent_of_their_mean_size": 11.3}, "r²SCAN against HSE06": {"on_each_member's_sign": {"agree": 3, "disagree": 0}, "on_each_pair's_order": {"agree": 3, "disagree": 0}, "mean_difference": -0.357, "mean_absolute_difference_as_percent_of_the_mean_size": 8.9, "mean_absolute_difference_in_changes_between_members_as_percent_of_their_mean_size": 4.2}}}, {"quantity": "the formation energy of charge −2, in eV, with atoms exchanged with their elements and the Fermi level at the valence edge that each member names", "methods_and_checks": [{"for": ["25%: a vacancy of Si, 7.9 Å into the Si₀.₇₅Ge₀.₂₅ from interface 1, relaxed Si₀.₇₅Ge₀.₂₅(001) under SiO₂ (at Si62, which was bonded to three Si and one Ge), from the valence edge of Si₀.₇₅Ge₀.₂₅"], "about": "Plane-wave PAW DFT, with waves that fade out about a cutoff of 510 eV and end at 561, the one k-point (¼, ¼, ¼) and 0.01 eV of Gaussian smearing. The meta-GGA r²SCAN and the screened hybrid HSE06 each relaxed all the atoms, at a fixed lattice. Each cell is a periodic stack of 200 to 350 atoms or so, and a charge's images are corrected for in a model of layered dielectrics. Each charge has the lowest form that a search found near that site with the charge kept at the defect. Where a level lies outside the stack's gap, one of its charges is only metastable, and may lie several eV over a form that gives its carrier to the bands. A layer's band edges are calculated apart, in the same functional on a k-mesh, and lined up by the potential at its inner atoms. They are the bulk material's, and lack a thin layer's confinement, though a monolayer's are those of the lone sheet. A crystal's have r²SCAN's shift from spin–orbit coupling, which nothing else has, and a glass's lie in the tails of its bands. Against 10 measured levels of dangling bonds at Si and SiC under SiO₂, HSE06 was 0.58 eV off on average (28% of the gap). That failed our check, as it did no better between like cases than predicting no change. On Si its +1/0 levels were on average 0.31 eV too low (28%), and its 0/−1 levels 0.13 eV too high (12%). On SiC those of a C adatom over a second-layer C, which may not be the measured centre, were 2.01 eV too high (62%). Against 46 measured levels of main-group defects in bulk crystals, placed in the middle of such stacks' channels, HSE06 gave a value for 43, and was 0.13 eV off on average (7% of the gap). That missed our marks, but beat predicting no change between like cases. Against 24 measured levels of transition metals placed likewise, HSE06 was 0.18 eV off on average (13% of the gap). That passed our check. Against 9 measured levels in insulators, which are less surely assigned, HSE06 gave a value for 7, and was 0.54 eV off on average (8% of the insulator's calculated gap), mostly too low. That missed our marks, but beat predicting no change between like cases. Against 36 measured valence offsets at insulators, HSE06 was 0.73 eV off on average (36% of their size), mostly too low. That missed our marks, but beat predicting no change between like cases. HSE06's isotropic hyperfine couplings were a median of 22% from 9 measured ones. That missed our marks, but beat predicting no change between like cases. On SiO₂ on relaxed Si₀.₇₅Ge₀.₂₅(001): The alloy's order has two planes of pure Si and two of half Ge in turn, which a trend with depth will follow."}, {"for": ["50%: a vacancy of Si, 8.0 Å into the Si₀.₅Ge₀.₅ from interface 1, relaxed Si₀.₅Ge₀.₅(001) under SiO₂ (at Si62, which was bonded to two Ge and two Si), from the valence edge of Si₀.₅Ge₀.₅"], "about": "Plane-wave PAW DFT, with waves that fade out about a cutoff of 510 eV and end at 561, the one k-point (¼, ¼, ¼) and 0.01 eV of Gaussian smearing. The meta-GGA r²SCAN and the screened hybrid HSE06 each relaxed all the atoms, at a fixed lattice. Each cell is a periodic stack of 200 to 350 atoms or so, and a charge's images are corrected for in a model of layered dielectrics. Each charge has the lowest form that a search found near that site with the charge kept at the defect. Where a level lies outside the stack's gap, one of its charges is only metastable, and may lie several eV over a form that gives its carrier to the bands. A layer's band edges are calculated apart, in the same functional on a k-mesh, and lined up by the potential at its inner atoms. They are the bulk material's, and lack a thin layer's confinement, though a monolayer's are those of the lone sheet. A crystal's have r²SCAN's shift from spin–orbit coupling, which nothing else has, and a glass's lie in the tails of its bands. Against 10 measured levels of dangling bonds at Si and SiC under SiO₂, HSE06 was 0.58 eV off on average (28% of the gap). That failed our check, as it did no better between like cases than predicting no change. On Si its +1/0 levels were on average 0.31 eV too low (28%), and its 0/−1 levels 0.13 eV too high (12%). On SiC those of a C adatom over a second-layer C, which may not be the measured centre, were 2.01 eV too high (62%). Against 46 measured levels of main-group defects in bulk crystals, placed in the middle of such stacks' channels, HSE06 gave a value for 43, and was 0.13 eV off on average (7% of the gap). That missed our marks, but beat predicting no change between like cases. Against 24 measured levels of transition metals placed likewise, HSE06 was 0.18 eV off on average (13% of the gap). That passed our check. Against 9 measured levels in insulators, which are less surely assigned, HSE06 gave a value for 7, and was 0.54 eV off on average (8% of the insulator's calculated gap), mostly too low. That missed our marks, but beat predicting no change between like cases. Against 36 measured valence offsets at insulators, HSE06 was 0.73 eV off on average (36% of their size), mostly too low. That missed our marks, but beat predicting no change between like cases. HSE06's isotropic hyperfine couplings were a median of 22% from 9 measured ones. That missed our marks, but beat predicting no change between like cases."}, {"for": ["75%: a vacancy of Si, 8.0 Å into the Si₀.₂₅Ge₀.₇₅ from interface 1, relaxed Si₀.₂₅Ge₀.₇₅(001) under SiO₂ (at Si62, which was bonded to three Ge and one Si), from the valence edge of Si₀.₂₅Ge₀.₇₅"], "about": "Plane-wave PAW DFT, with waves that fade out about a cutoff of 510 eV and end at 561, the one k-point (¼, ¼, ¼) and 0.01 eV of Gaussian smearing. The meta-GGA r²SCAN and the screened hybrid HSE06 each relaxed all the atoms, at a fixed lattice. Each cell is a periodic stack of 200 to 350 atoms or so, and a charge's images are corrected for in a model of layered dielectrics. Each charge has the lowest form that a search found near that site with the charge kept at the defect. Where a level lies outside the stack's gap, one of its charges is only metastable, and may lie several eV over a form that gives its carrier to the bands. A layer's band edges are calculated apart, in the same functional on a k-mesh, and lined up by the potential at its inner atoms. They are the bulk material's, and lack a thin layer's confinement, though a monolayer's are those of the lone sheet. A crystal's have r²SCAN's shift from spin–orbit coupling, which nothing else has, and a glass's lie in the tails of its bands. Against 10 measured levels of dangling bonds at Si and SiC under SiO₂, HSE06 was 0.58 eV off on average (28% of the gap). That failed our check, as it did no better between like cases than predicting no change. On Si its +1/0 levels were on average 0.31 eV too low (28%), and its 0/−1 levels 0.13 eV too high (12%). On SiC those of a C adatom over a second-layer C, which may not be the measured centre, were 2.01 eV too high (62%). Against 46 measured levels of main-group defects in bulk crystals, placed in the middle of such stacks' channels, HSE06 gave a value for 43, and was 0.13 eV off on average (7% of the gap). That missed our marks, but beat predicting no change between like cases. Against 24 measured levels of transition metals placed likewise, HSE06 was 0.18 eV off on average (13% of the gap). That passed our check. Against 9 measured levels in insulators, which are less surely assigned, HSE06 gave a value for 7, and was 0.54 eV off on average (8% of the insulator's calculated gap), mostly too low. That missed our marks, but beat predicting no change between like cases. Against 36 measured valence offsets at insulators, HSE06 was 0.73 eV off on average (36% of their size), mostly too low. That missed our marks, but beat predicting no change between like cases. HSE06's isotropic hyperfine couplings were a median of 22% from 9 measured ones. That missed our marks, but beat predicting no change between like cases. On SiO₂ on relaxed Si₀.₂₅Ge₀.₇₅(001): The alloy's order has two planes of pure Ge and two of half Ge in turn, which a trend with depth will follow."}], "members": [{"member": "25%: a vacancy of Si, 7.9 Å into the Si₀.₇₅Ge₀.₂₅ from interface 1, relaxed Si₀.₇₅Ge₀.₂₅(001) under SiO₂ (at Si62, which was bonded to three Si and one Ge), from the valence edge of Si₀.₇₅Ge₀.₂₅", "note": "In r²SCAN charge −3 lies 0.23 eV lower, by its relaxation alone, once the defect has moved to a site nearby, which isn't counted here. In HSE06's charge −1 a neighbouring Si has moved into the vacant site and left its own, which makes another defect. So a level between such a charge and another joins two different defects. In charge −1 the atoms ended in different forms in HSE06 and r²SCAN, so part of their difference is one of structure.", "HSE06": 5.07, "HISS": 6.16, "r²SCAN": 4.51}, {"member": "50%: a vacancy of Si, 8.0 Å into the Si₀.₅Ge₀.₅ from interface 1, relaxed Si₀.₅Ge₀.₅(001) under SiO₂ (at Si62, which was bonded to two Ge and two Si), from the valence edge of Si₀.₅Ge₀.₅", "note": "In HSE06's charge −4 every held start rebonded, so that the defect left the site at which it was made, or spread into the glass. A level to a charge that stayed includes that rearrangement, which needn't be undone when the carrier returns. In r²SCAN charge −3 lies 0.21 eV lower, by its relaxation alone, once the defect has moved to a site nearby, which isn't counted here. A cell of twice the area moves HSE06's energy of charge +1 by +0.15 eV, −1 by +0.16 eV and −4 by +0.16 eV, so the values aren't converged to better than that.", "HSE06": 4.58, "HISS": 5.68, "r²SCAN": 4.04}, {"member": "75%: a vacancy of Si, 8.0 Å into the Si₀.₂₅Ge₀.₇₅ from interface 1, relaxed Si₀.₂₅Ge₀.₇₅(001) under SiO₂ (at Si62, which was bonded to three Ge and one Si), from the valence edge of Si₀.₂₅Ge₀.₇₅", "note": "In r²SCAN charge −2 lies 0.30 eV lower, by its relaxation alone, once the defect has moved to a site nearby, which isn't counted here. In r²SCAN charge −3 lies 0.16 eV lower, by its relaxation alone, once the defect has moved to a site nearby, which isn't counted here. A cell of twice the area moves HSE06's energy of charge +1 by +0.19 eV and −2 by +0.17 eV, so the values aren't converged to better than that.", "HSE06": 4.1, "HISS": 5.23, "r²SCAN": 3.57}], "agreement": {"margin": 0.05, "all methods": {"on_each_member's_sign": {"agree": 3, "disagree": 0}, "on_each_pair's_order": {"agree": 3, "disagree": 0}}, "HISS against HSE06": {"on_each_member's_sign": {"agree": 3, "disagree": 0}, "on_each_pair's_order": {"agree": 3, "disagree": 0}, "mean_difference": 1.11, "mean_absolute_difference_as_percent_of_the_mean_size": 24.1, "mean_absolute_difference_in_changes_between_members_as_percent_of_their_mean_size": 4.1}, "r²SCAN against HSE06": {"on_each_member's_sign": {"agree": 3, "disagree": 0}, "on_each_pair's_order": {"agree": 3, "disagree": 0}, "mean_difference": -0.543, "mean_absolute_difference_as_percent_of_the_mean_size": 11.9, "mean_absolute_difference_in_changes_between_members_as_percent_of_their_mean_size": 3.1}}}, {"quantity": "the level −2/−3, in eV over the valence edge that each member names", "methods_and_checks": [{"for": ["50%: a vacancy of Si, 8.0 Å into the Si₀.₅Ge₀.₅ from interface 1, relaxed Si₀.₅Ge₀.₅(001) under SiO₂ (at Si62, which was bonded to two Ge and two Si), from the valence edge of Si₀.₅Ge₀.₅"], "about": "Plane-wave PAW DFT, with waves that fade out about a cutoff of 510 eV and end at 561, the one k-point (¼, ¼, ¼) and 0.01 eV of Gaussian smearing. The meta-GGA r²SCAN and the screened hybrid HSE06 each relaxed all the atoms, at a fixed lattice. Each cell is a periodic stack of 200 to 350 atoms or so, and a charge's images are corrected for in a model of layered dielectrics. Each charge has the lowest form that a search found near that site with the charge kept at the defect. Where a level lies outside the stack's gap, one of its charges is only metastable, and may lie several eV over a form that gives its carrier to the bands. A layer's band edges are calculated apart, in the same functional on a k-mesh, and lined up by the potential at its inner atoms. They are the bulk material's, and lack a thin layer's confinement, though a monolayer's are those of the lone sheet. A crystal's have r²SCAN's shift from spin–orbit coupling, which nothing else has, and a glass's lie in the tails of its bands. Against 10 measured levels of dangling bonds at Si and SiC under SiO₂, HSE06 was 0.58 eV off on average (28% of the gap). That failed our check, as it did no better between like cases than predicting no change. On Si its +1/0 levels were on average 0.31 eV too low (28%), and its 0/−1 levels 0.13 eV too high (12%). On SiC those of a C adatom over a second-layer C, which may not be the measured centre, were 2.01 eV too high (62%). Against 46 measured levels of main-group defects in bulk crystals, placed in the middle of such stacks' channels, HSE06 gave a value for 43, and was 0.13 eV off on average (7% of the gap). That missed our marks, but beat predicting no change between like cases. Against 24 measured levels of transition metals placed likewise, HSE06 was 0.18 eV off on average (13% of the gap). That passed our check. Against 9 measured levels in insulators, which are less surely assigned, HSE06 gave a value for 7, and was 0.54 eV off on average (8% of the insulator's calculated gap), mostly too low. That missed our marks, but beat predicting no change between like cases. Against 36 measured valence offsets at insulators, HSE06 was 0.73 eV off on average (36% of their size), mostly too low. That missed our marks, but beat predicting no change between like cases. HSE06's isotropic hyperfine couplings were a median of 22% from 9 measured ones. That missed our marks, but beat predicting no change between like cases."}, {"for": ["75%: a vacancy of Si, 8.0 Å into the Si₀.₂₅Ge₀.₇₅ from interface 1, relaxed Si₀.₂₅Ge₀.₇₅(001) under SiO₂ (at Si62, which was bonded to three Ge and one Si), from the valence edge of Si₀.₂₅Ge₀.₇₅"], "about": "Plane-wave PAW DFT, with waves that fade out about a cutoff of 510 eV and end at 561, the one k-point (¼, ¼, ¼) and 0.01 eV of Gaussian smearing. The meta-GGA r²SCAN and the screened hybrid HSE06 each relaxed all the atoms, at a fixed lattice. Each cell is a periodic stack of 200 to 350 atoms or so, and a charge's images are corrected for in a model of layered dielectrics. Each charge has the lowest form that a search found near that site with the charge kept at the defect. Where a level lies outside the stack's gap, one of its charges is only metastable, and may lie several eV over a form that gives its carrier to the bands. A layer's band edges are calculated apart, in the same functional on a k-mesh, and lined up by the potential at its inner atoms. They are the bulk material's, and lack a thin layer's confinement, though a monolayer's are those of the lone sheet. A crystal's have r²SCAN's shift from spin–orbit coupling, which nothing else has, and a glass's lie in the tails of its bands. Against 10 measured levels of dangling bonds at Si and SiC under SiO₂, HSE06 was 0.58 eV off on average (28% of the gap). That failed our check, as it did no better between like cases than predicting no change. On Si its +1/0 levels were on average 0.31 eV too low (28%), and its 0/−1 levels 0.13 eV too high (12%). On SiC those of a C adatom over a second-layer C, which may not be the measured centre, were 2.01 eV too high (62%). Against 46 measured levels of main-group defects in bulk crystals, placed in the middle of such stacks' channels, HSE06 gave a value for 43, and was 0.13 eV off on average (7% of the gap). That missed our marks, but beat predicting no change between like cases. Against 24 measured levels of transition metals placed likewise, HSE06 was 0.18 eV off on average (13% of the gap). That passed our check. Against 9 measured levels in insulators, which are less surely assigned, HSE06 gave a value for 7, and was 0.54 eV off on average (8% of the insulator's calculated gap), mostly too low. That missed our marks, but beat predicting no change between like cases. Against 36 measured valence offsets at insulators, HSE06 was 0.73 eV off on average (36% of their size), mostly too low. That missed our marks, but beat predicting no change between like cases. HSE06's isotropic hyperfine couplings were a median of 22% from 9 measured ones. That missed our marks, but beat predicting no change between like cases. On SiO₂ on relaxed Si₀.₂₅Ge₀.₇₅(001): The alloy's order has two planes of pure Ge and two of half Ge in turn, which a trend with depth will follow."}], "members": [{"member": "50%: a vacancy of Si, 8.0 Å into the Si₀.₅Ge₀.₅ from interface 1, relaxed Si₀.₅Ge₀.₅(001) under SiO₂ (at Si62, which was bonded to two Ge and two Si), from the valence edge of Si₀.₅Ge₀.₅", "note": "In HSE06's charge −4 every held start rebonded, so that the defect left the site at which it was made, or spread into the glass. A level to a charge that stayed includes that rearrangement, which needn't be undone when the carrier returns. In r²SCAN charge −3 lies 0.21 eV lower, by its relaxation alone, once the defect has moved to a site nearby, which isn't counted here. A cell of twice the area moves HSE06's energy of charge +1 by +0.15 eV, −1 by +0.16 eV and −4 by +0.16 eV, so the values aren't converged to better than that.", "HSE06": 1.04, "HISS": 1.3, "TASK": 1.17, "r²SCAN": 0.8}, {"member": "75%: a vacancy of Si, 8.0 Å into the Si₀.₂₅Ge₀.₇₅ from interface 1, relaxed Si₀.₂₅Ge₀.₇₅(001) under SiO₂ (at Si62, which was bonded to three Ge and one Si), from the valence edge of Si₀.₂₅Ge₀.₇₅", "note": "In r²SCAN charge −2 lies 0.30 eV lower, by its relaxation alone, once the defect has moved to a site nearby, which isn't counted here. In r²SCAN charge −3 lies 0.16 eV lower, by its relaxation alone, once the defect has moved to a site nearby, which isn't counted here. A cell of twice the area moves HSE06's energy of charge +1 by +0.19 eV and −2 by +0.17 eV, so the values aren't converged to better than that.", "HSE06": 0.82, "HISS": 1.04, "TASK": 0.76, "r²SCAN": 0.61}], "agreement": {"margin": 0.05, "HISS against HSE06": {"on_each_member's_sign": {"agree": 2, "disagree": 0}, "on_each_pair's_order": {"agree": 1, "disagree": 0}, "mean_absolute_difference_as_percent_of_the_mean_size": 25.8, "mean_absolute_difference_in_changes_between_members_as_percent_of_their_mean_size": 18.2}, "TASK against HSE06": {"on_each_member's_sign": {"agree": 2, "disagree": 0}, "on_each_pair's_order": {"agree": 1, "disagree": 0}, "mean_difference": 0.035, "mean_absolute_difference_as_percent_of_the_mean_size": 10.2, "mean_absolute_difference_in_changes_between_members_as_percent_of_their_mean_size": 86.4}, "r²SCAN against HSE06": {"on_each_member's_sign": {"agree": 2, "disagree": 0}, "on_each_pair's_order": {"agree": 1, "disagree": 0}, "mean_difference": -0.225, "mean_absolute_difference_as_percent_of_the_mean_size": 24.2, "mean_absolute_difference_in_changes_between_members_as_percent_of_their_mean_size": 13.6}}}, {"quantity": "the level −3/−4, in eV over the valence edge that each member names", "methods_and_checks": [{"for": ["50%: a vacancy of Si, 8.0 Å into the Si₀.₅Ge₀.₅ from interface 1, relaxed Si₀.₅Ge₀.₅(001) under SiO₂ (at Si62, which was bonded to two Ge and two Si), from the valence edge of Si₀.₅Ge₀.₅"], "about": "Plane-wave PAW DFT, with waves that fade out about a cutoff of 510 eV and end at 561, the one k-point (¼, ¼, ¼) and 0.01 eV of Gaussian smearing. The meta-GGA r²SCAN and the screened hybrid HSE06 each relaxed all the atoms, at a fixed lattice. Each cell is a periodic stack of 200 to 350 atoms or so, and a charge's images are corrected for in a model of layered dielectrics. Each charge has the lowest form that a search found near that site with the charge kept at the defect. Where a level lies outside the stack's gap, one of its charges is only metastable, and may lie several eV over a form that gives its carrier to the bands. A layer's band edges are calculated apart, in the same functional on a k-mesh, and lined up by the potential at its inner atoms. They are the bulk material's, and lack a thin layer's confinement, though a monolayer's are those of the lone sheet. A crystal's have r²SCAN's shift from spin–orbit coupling, which nothing else has, and a glass's lie in the tails of its bands. Against 10 measured levels of dangling bonds at Si and SiC under SiO₂, HSE06 was 0.58 eV off on average (28% of the gap). That failed our check, as it did no better between like cases than predicting no change. On Si its +1/0 levels were on average 0.31 eV too low (28%), and its 0/−1 levels 0.13 eV too high (12%). On SiC those of a C adatom over a second-layer C, which may not be the measured centre, were 2.01 eV too high (62%). Against 46 measured levels of main-group defects in bulk crystals, placed in the middle of such stacks' channels, HSE06 gave a value for 43, and was 0.13 eV off on average (7% of the gap). That missed our marks, but beat predicting no change between like cases. Against 24 measured levels of transition metals placed likewise, HSE06 was 0.18 eV off on average (13% of the gap). That passed our check. Against 9 measured levels in insulators, which are less surely assigned, HSE06 gave a value for 7, and was 0.54 eV off on average (8% of the insulator's calculated gap), mostly too low. That missed our marks, but beat predicting no change between like cases. Against 36 measured valence offsets at insulators, HSE06 was 0.73 eV off on average (36% of their size), mostly too low. That missed our marks, but beat predicting no change between like cases. HSE06's isotropic hyperfine couplings were a median of 22% from 9 measured ones. That missed our marks, but beat predicting no change between like cases."}, {"for": ["75%: a vacancy of Si, 8.0 Å into the Si₀.₂₅Ge₀.₇₅ from interface 1, relaxed Si₀.₂₅Ge₀.₇₅(001) under SiO₂ (at Si62, which was bonded to three Ge and one Si), from the valence edge of Si₀.₂₅Ge₀.₇₅"], "about": "Plane-wave PAW DFT, with waves that fade out about a cutoff of 510 eV and end at 561, the one k-point (¼, ¼, ¼) and 0.01 eV of Gaussian smearing. The meta-GGA r²SCAN and the screened hybrid HSE06 each relaxed all the atoms, at a fixed lattice. Each cell is a periodic stack of 200 to 350 atoms or so, and a charge's images are corrected for in a model of layered dielectrics. Each charge has the lowest form that a search found near that site with the charge kept at the defect. Where a level lies outside the stack's gap, one of its charges is only metastable, and may lie several eV over a form that gives its carrier to the bands. A layer's band edges are calculated apart, in the same functional on a k-mesh, and lined up by the potential at its inner atoms. They are the bulk material's, and lack a thin layer's confinement, though a monolayer's are those of the lone sheet. A crystal's have r²SCAN's shift from spin–orbit coupling, which nothing else has, and a glass's lie in the tails of its bands. Against 10 measured levels of dangling bonds at Si and SiC under SiO₂, HSE06 was 0.58 eV off on average (28% of the gap). That failed our check, as it did no better between like cases than predicting no change. On Si its +1/0 levels were on average 0.31 eV too low (28%), and its 0/−1 levels 0.13 eV too high (12%). On SiC those of a C adatom over a second-layer C, which may not be the measured centre, were 2.01 eV too high (62%). Against 46 measured levels of main-group defects in bulk crystals, placed in the middle of such stacks' channels, HSE06 gave a value for 43, and was 0.13 eV off on average (7% of the gap). That missed our marks, but beat predicting no change between like cases. Against 24 measured levels of transition metals placed likewise, HSE06 was 0.18 eV off on average (13% of the gap). That passed our check. Against 9 measured levels in insulators, which are less surely assigned, HSE06 gave a value for 7, and was 0.54 eV off on average (8% of the insulator's calculated gap), mostly too low. That missed our marks, but beat predicting no change between like cases. Against 36 measured valence offsets at insulators, HSE06 was 0.73 eV off on average (36% of their size), mostly too low. That missed our marks, but beat predicting no change between like cases. HSE06's isotropic hyperfine couplings were a median of 22% from 9 measured ones. That missed our marks, but beat predicting no change between like cases. On SiO₂ on relaxed Si₀.₂₅Ge₀.₇₅(001): The alloy's order has two planes of pure Ge and two of half Ge in turn, which a trend with depth will follow."}], "members": [{"member": "50%: a vacancy of Si, 8.0 Å into the Si₀.₅Ge₀.₅ from interface 1, relaxed Si₀.₅Ge₀.₅(001) under SiO₂ (at Si62, which was bonded to two Ge and two Si), from the valence edge of Si₀.₅Ge₀.₅", "note": "In HSE06's charge −4 every held start rebonded, so that the defect left the site at which it was made, or spread into the glass. A level to a charge that stayed includes that rearrangement, which needn't be undone when the carrier returns. In r²SCAN charge −3 lies 0.21 eV lower, by its relaxation alone, once the defect has moved to a site nearby, which isn't counted here. A cell of twice the area moves HSE06's energy of charge +1 by +0.15 eV, −1 by +0.16 eV and −4 by +0.16 eV, so the values aren't converged to better than that.", "HSE06": 1.1, "HISS": 1.39, "TASK": 1.04, "r²SCAN": 0.87}, {"member": "75%: a vacancy of Si, 8.0 Å into the Si₀.₂₅Ge₀.₇₅ from interface 1, relaxed Si₀.₂₅Ge₀.₇₅(001) under SiO₂ (at Si62, which was bonded to three Ge and one Si), from the valence edge of Si₀.₂₅Ge₀.₇₅", "note": "In r²SCAN charge −2 lies 0.30 eV lower, by its relaxation alone, once the defect has moved to a site nearby, which isn't counted here. In r²SCAN charge −3 lies 0.16 eV lower, by its relaxation alone, once the defect has moved to a site nearby, which isn't counted here. A cell of twice the area moves HSE06's energy of charge +1 by +0.19 eV and −2 by +0.17 eV, so the values aren't converged to better than that.", "HSE06": 1.1, "HISS": 1.39, "TASK": 1.09}], "agreement": {"margin": 0.05, "HISS against HSE06": {"on_each_member's_sign": {"agree": 2, "disagree": 0}, "on_each_pair's_order": {"agree": 0, "disagree": 0, "too_close_to_tell": 1}, "mean_difference": 0.29, "mean_absolute_difference_as_percent_of_the_mean_size": 26.4, "mean_absolute_difference_in_changes_between_members_as_percent_of_their_mean_size": null}, "TASK against HSE06": {"on_each_member's_sign": {"agree": 2, "disagree": 0}, "on_each_pair's_order": {"agree": 0, "disagree": 0, "too_close_to_tell": 1}, "mean_difference": -0.035, "mean_absolute_difference_as_percent_of_the_mean_size": 3.2, "mean_absolute_difference_in_changes_between_members_as_percent_of_their_mean_size": null}}}, {"quantity": "the formation energy of charge −3, in eV, with atoms exchanged with their elements and the Fermi level at the valence edge that each member names", "methods_and_checks": [{"for": ["50%: a vacancy of Si, 8.0 Å into the Si₀.₅Ge₀.₅ from interface 1, relaxed Si₀.₅Ge₀.₅(001) under SiO₂ (at Si62, which was bonded to two Ge and two Si), from the valence edge of Si₀.₅Ge₀.₅"], "about": "Plane-wave PAW DFT, with waves that fade out about a cutoff of 510 eV and end at 561, the one k-point (¼, ¼, ¼) and 0.01 eV of Gaussian smearing. The meta-GGA r²SCAN and the screened hybrid HSE06 each relaxed all the atoms, at a fixed lattice. Each cell is a periodic stack of 200 to 350 atoms or so, and a charge's images are corrected for in a model of layered dielectrics. Each charge has the lowest form that a search found near that site with the charge kept at the defect. Where a level lies outside the stack's gap, one of its charges is only metastable, and may lie several eV over a form that gives its carrier to the bands. A layer's band edges are calculated apart, in the same functional on a k-mesh, and lined up by the potential at its inner atoms. They are the bulk material's, and lack a thin layer's confinement, though a monolayer's are those of the lone sheet. A crystal's have r²SCAN's shift from spin–orbit coupling, which nothing else has, and a glass's lie in the tails of its bands. Against 10 measured levels of dangling bonds at Si and SiC under SiO₂, HSE06 was 0.58 eV off on average (28% of the gap). That failed our check, as it did no better between like cases than predicting no change. On Si its +1/0 levels were on average 0.31 eV too low (28%), and its 0/−1 levels 0.13 eV too high (12%). On SiC those of a C adatom over a second-layer C, which may not be the measured centre, were 2.01 eV too high (62%). Against 46 measured levels of main-group defects in bulk crystals, placed in the middle of such stacks' channels, HSE06 gave a value for 43, and was 0.13 eV off on average (7% of the gap). That missed our marks, but beat predicting no change between like cases. Against 24 measured levels of transition metals placed likewise, HSE06 was 0.18 eV off on average (13% of the gap). That passed our check. Against 9 measured levels in insulators, which are less surely assigned, HSE06 gave a value for 7, and was 0.54 eV off on average (8% of the insulator's calculated gap), mostly too low. That missed our marks, but beat predicting no change between like cases. Against 36 measured valence offsets at insulators, HSE06 was 0.73 eV off on average (36% of their size), mostly too low. That missed our marks, but beat predicting no change between like cases. HSE06's isotropic hyperfine couplings were a median of 22% from 9 measured ones. That missed our marks, but beat predicting no change between like cases."}, {"for": ["75%: a vacancy of Si, 8.0 Å into the Si₀.₂₅Ge₀.₇₅ from interface 1, relaxed Si₀.₂₅Ge₀.₇₅(001) under SiO₂ (at Si62, which was bonded to three Ge and one Si), from the valence edge of Si₀.₂₅Ge₀.₇₅"], "about": "Plane-wave PAW DFT, with waves that fade out about a cutoff of 510 eV and end at 561, the one k-point (¼, ¼, ¼) and 0.01 eV of Gaussian smearing. The meta-GGA r²SCAN and the screened hybrid HSE06 each relaxed all the atoms, at a fixed lattice. Each cell is a periodic stack of 200 to 350 atoms or so, and a charge's images are corrected for in a model of layered dielectrics. Each charge has the lowest form that a search found near that site with the charge kept at the defect. Where a level lies outside the stack's gap, one of its charges is only metastable, and may lie several eV over a form that gives its carrier to the bands. A layer's band edges are calculated apart, in the same functional on a k-mesh, and lined up by the potential at its inner atoms. They are the bulk material's, and lack a thin layer's confinement, though a monolayer's are those of the lone sheet. A crystal's have r²SCAN's shift from spin–orbit coupling, which nothing else has, and a glass's lie in the tails of its bands. Against 10 measured levels of dangling bonds at Si and SiC under SiO₂, HSE06 was 0.58 eV off on average (28% of the gap). That failed our check, as it did no better between like cases than predicting no change. On Si its +1/0 levels were on average 0.31 eV too low (28%), and its 0/−1 levels 0.13 eV too high (12%). On SiC those of a C adatom over a second-layer C, which may not be the measured centre, were 2.01 eV too high (62%). Against 46 measured levels of main-group defects in bulk crystals, placed in the middle of such stacks' channels, HSE06 gave a value for 43, and was 0.13 eV off on average (7% of the gap). That missed our marks, but beat predicting no change between like cases. Against 24 measured levels of transition metals placed likewise, HSE06 was 0.18 eV off on average (13% of the gap). That passed our check. Against 9 measured levels in insulators, which are less surely assigned, HSE06 gave a value for 7, and was 0.54 eV off on average (8% of the insulator's calculated gap), mostly too low. That missed our marks, but beat predicting no change between like cases. Against 36 measured valence offsets at insulators, HSE06 was 0.73 eV off on average (36% of their size), mostly too low. That missed our marks, but beat predicting no change between like cases. HSE06's isotropic hyperfine couplings were a median of 22% from 9 measured ones. That missed our marks, but beat predicting no change between like cases. On SiO₂ on relaxed Si₀.₂₅Ge₀.₇₅(001): The alloy's order has two planes of pure Ge and two of half Ge in turn, which a trend with depth will follow."}], "members": [{"member": "50%: a vacancy of Si, 8.0 Å into the Si₀.₅Ge₀.₅ from interface 1, relaxed Si₀.₅Ge₀.₅(001) under SiO₂ (at Si62, which was bonded to two Ge and two Si), from the valence edge of Si₀.₅Ge₀.₅", "note": "In HSE06's charge −4 every held start rebonded, so that the defect left the site at which it was made, or spread into the glass. A level to a charge that stayed includes that rearrangement, which needn't be undone when the carrier returns. In r²SCAN charge −3 lies 0.21 eV lower, by its relaxation alone, once the defect has moved to a site nearby, which isn't counted here. A cell of twice the area moves HSE06's energy of charge +1 by +0.15 eV, −1 by +0.16 eV and −4 by +0.16 eV, so the values aren't converged to better than that.", "HSE06": 5.63, "HISS": 6.98, "r²SCAN": 4.85}, {"member": "75%: a vacancy of Si, 8.0 Å into the Si₀.₂₅Ge₀.₇₅ from interface 1, relaxed Si₀.₂₅Ge₀.₇₅(001) under SiO₂ (at Si62, which was bonded to three Ge and one Si), from the valence edge of Si₀.₂₅Ge₀.₇₅", "note": "In r²SCAN charge −2 lies 0.30 eV lower, by its relaxation alone, once the defect has moved to a site nearby, which isn't counted here. In r²SCAN charge −3 lies 0.16 eV lower, by its relaxation alone, once the defect has moved to a site nearby, which isn't counted here. A cell of twice the area moves HSE06's energy of charge +1 by +0.19 eV and −2 by +0.17 eV, so the values aren't converged to better than that.", "HSE06": 4.93, "HISS": 6.26, "r²SCAN": 4.18}], "agreement": {"margin": 0.05, "all methods": {"on_each_member's_sign": {"agree": 2, "disagree": 0}, "on_each_pair's_order": {"agree": 1, "disagree": 0}}, "HISS against HSE06": {"on_each_member's_sign": {"agree": 2, "disagree": 0}, "on_each_pair's_order": {"agree": 1, "disagree": 0}, "mean_difference": 1.34, "mean_absolute_difference_as_percent_of_the_mean_size": 25.4, "mean_absolute_difference_in_changes_between_members_as_percent_of_their_mean_size": 2.9}, "r²SCAN against HSE06": {"on_each_member's_sign": {"agree": 2, "disagree": 0}, "on_each_pair's_order": {"agree": 1, "disagree": 0}, "mean_difference": -0.765, "mean_absolute_difference_as_percent_of_the_mean_size": 14.5, "mean_absolute_difference_in_changes_between_members_as_percent_of_their_mean_size": 4.3}}}, {"quantity": "the formation energy of charge −4, in eV, with atoms exchanged with their elements and the Fermi level at the valence edge that each member names", "methods_and_checks": [{"for": ["50%: a vacancy of Si, 8.0 Å into the Si₀.₅Ge₀.₅ from interface 1, relaxed Si₀.₅Ge₀.₅(001) under SiO₂ (at Si62, which was bonded to two Ge and two Si), from the valence edge of Si₀.₅Ge₀.₅"], "about": "Plane-wave PAW DFT, with waves that fade out about a cutoff of 510 eV and end at 561, the one k-point (¼, ¼, ¼) and 0.01 eV of Gaussian smearing. The meta-GGA r²SCAN and the screened hybrid HSE06 each relaxed all the atoms, at a fixed lattice. Each cell is a periodic stack of 200 to 350 atoms or so, and a charge's images are corrected for in a model of layered dielectrics. Each charge has the lowest form that a search found near that site with the charge kept at the defect. Where a level lies outside the stack's gap, one of its charges is only metastable, and may lie several eV over a form that gives its carrier to the bands. A layer's band edges are calculated apart, in the same functional on a k-mesh, and lined up by the potential at its inner atoms. They are the bulk material's, and lack a thin layer's confinement, though a monolayer's are those of the lone sheet. A crystal's have r²SCAN's shift from spin–orbit coupling, which nothing else has, and a glass's lie in the tails of its bands. Against 10 measured levels of dangling bonds at Si and SiC under SiO₂, HSE06 was 0.58 eV off on average (28% of the gap). That failed our check, as it did no better between like cases than predicting no change. On Si its +1/0 levels were on average 0.31 eV too low (28%), and its 0/−1 levels 0.13 eV too high (12%). On SiC those of a C adatom over a second-layer C, which may not be the measured centre, were 2.01 eV too high (62%). Against 46 measured levels of main-group defects in bulk crystals, placed in the middle of such stacks' channels, HSE06 gave a value for 43, and was 0.13 eV off on average (7% of the gap). That missed our marks, but beat predicting no change between like cases. Against 24 measured levels of transition metals placed likewise, HSE06 was 0.18 eV off on average (13% of the gap). That passed our check. Against 9 measured levels in insulators, which are less surely assigned, HSE06 gave a value for 7, and was 0.54 eV off on average (8% of the insulator's calculated gap), mostly too low. That missed our marks, but beat predicting no change between like cases. Against 36 measured valence offsets at insulators, HSE06 was 0.73 eV off on average (36% of their size), mostly too low. That missed our marks, but beat predicting no change between like cases. HSE06's isotropic hyperfine couplings were a median of 22% from 9 measured ones. That missed our marks, but beat predicting no change between like cases."}, {"for": ["75%: a vacancy of Si, 8.0 Å into the Si₀.₂₅Ge₀.₇₅ from interface 1, relaxed Si₀.₂₅Ge₀.₇₅(001) under SiO₂ (at Si62, which was bonded to three Ge and one Si), from the valence edge of Si₀.₂₅Ge₀.₇₅"], "about": "Plane-wave PAW DFT, with waves that fade out about a cutoff of 510 eV and end at 561, the one k-point (¼, ¼, ¼) and 0.01 eV of Gaussian smearing. The meta-GGA r²SCAN and the screened hybrid HSE06 each relaxed all the atoms, at a fixed lattice. Each cell is a periodic stack of 200 to 350 atoms or so, and a charge's images are corrected for in a model of layered dielectrics. Each charge has the lowest form that a search found near that site with the charge kept at the defect. Where a level lies outside the stack's gap, one of its charges is only metastable, and may lie several eV over a form that gives its carrier to the bands. A layer's band edges are calculated apart, in the same functional on a k-mesh, and lined up by the potential at its inner atoms. They are the bulk material's, and lack a thin layer's confinement, though a monolayer's are those of the lone sheet. A crystal's have r²SCAN's shift from spin–orbit coupling, which nothing else has, and a glass's lie in the tails of its bands. Against 10 measured levels of dangling bonds at Si and SiC under SiO₂, HSE06 was 0.58 eV off on average (28% of the gap). That failed our check, as it did no better between like cases than predicting no change. On Si its +1/0 levels were on average 0.31 eV too low (28%), and its 0/−1 levels 0.13 eV too high (12%). On SiC those of a C adatom over a second-layer C, which may not be the measured centre, were 2.01 eV too high (62%). Against 46 measured levels of main-group defects in bulk crystals, placed in the middle of such stacks' channels, HSE06 gave a value for 43, and was 0.13 eV off on average (7% of the gap). That missed our marks, but beat predicting no change between like cases. Against 24 measured levels of transition metals placed likewise, HSE06 was 0.18 eV off on average (13% of the gap). That passed our check. Against 9 measured levels in insulators, which are less surely assigned, HSE06 gave a value for 7, and was 0.54 eV off on average (8% of the insulator's calculated gap), mostly too low. That missed our marks, but beat predicting no change between like cases. Against 36 measured valence offsets at insulators, HSE06 was 0.73 eV off on average (36% of their size), mostly too low. That missed our marks, but beat predicting no change between like cases. HSE06's isotropic hyperfine couplings were a median of 22% from 9 measured ones. That missed our marks, but beat predicting no change between like cases. On SiO₂ on relaxed Si₀.₂₅Ge₀.₇₅(001): The alloy's order has two planes of pure Ge and two of half Ge in turn, which a trend with depth will follow."}], "members": [{"member": "50%: a vacancy of Si, 8.0 Å into the Si₀.₅Ge₀.₅ from interface 1, relaxed Si₀.₅Ge₀.₅(001) under SiO₂ (at Si62, which was bonded to two Ge and two Si), from the valence edge of Si₀.₅Ge₀.₅", "note": "In HSE06's charge −4 every held start rebonded, so that the defect left the site at which it was made, or spread into the glass. A level to a charge that stayed includes that rearrangement, which needn't be undone when the carrier returns. In r²SCAN charge −3 lies 0.21 eV lower, by its relaxation alone, once the defect has moved to a site nearby, which isn't counted here. A cell of twice the area moves HSE06's energy of charge +1 by +0.15 eV, −1 by +0.16 eV and −4 by +0.16 eV, so the values aren't converged to better than that.", "HSE06": 6.73, "HISS": 8.37, "r²SCAN": 5.72}, {"member": "75%: a vacancy of Si, 8.0 Å into the Si₀.₂₅Ge₀.₇₅ from interface 1, relaxed Si₀.₂₅Ge₀.₇₅(001) under SiO₂ (at Si62, which was bonded to three Ge and one Si), from the valence edge of Si₀.₂₅Ge₀.₇₅", "note": "In r²SCAN charge −2 lies 0.30 eV lower, by its relaxation alone, once the defect has moved to a site nearby, which isn't counted here. In r²SCAN charge −3 lies 0.16 eV lower, by its relaxation alone, once the defect has moved to a site nearby, which isn't counted here. A cell of twice the area moves HSE06's energy of charge +1 by +0.19 eV and −2 by +0.17 eV, so the values aren't converged to better than that.", "HSE06": 6.03, "HISS": 7.65}], "agreement": {"margin": 0.05, "all methods": {"on_each_member's_sign": {"agree": 2, "disagree": 0}, "on_each_pair's_order": {"agree": 1, "disagree": 0}}, "HISS against HSE06": {"on_each_member's_sign": {"agree": 2, "disagree": 0}, "on_each_pair's_order": {"agree": 1, "disagree": 0}, "mean_difference": 1.63, "mean_absolute_difference_as_percent_of_the_mean_size": 25.5, "mean_absolute_difference_in_changes_between_members_as_percent_of_their_mean_size": 2.9}}}]}